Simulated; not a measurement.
{"material": "S in Cu at 800 K", "family": "solutes at the grain boundaries of a chip's metals", "design": {"metal": "Cu", "solute": "S", "kelvin": 800}, "subject": "A solute's segregation to high-angle grain boundaries of a metal", "method": "The DFT code: r²SCAN with PAW at 420 eV and Gaussian smearing of 0.2 eV, extrapolated to none, with spin where the host is Ni, and a starting spin on solutes that may keep one. One solute lies in a cube of 108 atoms, or at one of three high-angle boundaries in a periodic bicrystal of 88 to 100. The learned potential PET-OMat (or PET-MAD, for O and F in Ni) picks up to four sites at each, and DFT relaxes them. The boundaries' widths, the harmonic vibrations and the thermal expansion come from such a potential. White and Coghlan's isotherm combines the sites. Each energy is corrected, from DFT's stress, for the strain that the cell would release if the grain could swell or the boundary widen. The boundary's stiffness is the potential's.", "check_against_measurements": {"summary": "Fourteen pairs, eleven in Cu or Ni and one each in Al, Pt and Nb, were compared with tracer diffusion, Auger spectra, microanalysis and boundary energies (among them Divinski and co-workers' on Ag, Bi, Ge and Ni in Cu), whose methods can differ by 0.3 eV, and by 0.9 for Fe in Cu. The change between two solutes, which was tested only in Cu and Ni, was 0.28 eV off, against 0.46 for predicting no change (in Cu alone, 0.27 against 0.34), with 17 of 18 large changes in the right direction, and our values were on average 0.2 eV too strong, and up to 0.5, or 0.7 for Co in Nb, a metal that isn't offered because one of our boundaries in it is unsound. The measured values were about 0.6 of ours, so the error grows with the strength, and none stronger than −1.1 eV was checked outside Fe. In Fe, which isn't offered, ten pairs did worse than predicting no change (0.55 against 0.35). Six more pairs, whose measurements are probably only bounds, came out 0.2 to 0.7 eV stronger than those, and nothing checks a solute in Ag, the deepest site or the added volume. The clean boundaries' energies, which the reports print, failed a check against hot metals (0.92 J/m² in Cu, against 0.63).", "properties": {"free energy of segregation to the boundaries": {"bar": "missed, with an error in a change of 0.28 eV on the fourteen pairs that we picked after seeing the measurements and before calculating, which is just at the bar and beats the 0.46 of predicting no change, and of 0.47 eV, with 12 of 18 large changes in the right direction, under the rules as first written, where predicting no change gives 0.39", "least_change_taken_as_resolved": "0.55 eV"}}, "failed": {"a clean boundary's energy": "an error in a change of 0.60 in the logarithm, against a bar of 0.30 and 0.50 for predicting no change"}}, "limits": "Three ordered boundaries stand for a polycrystal's. The sites fill independently, so solutes neither attract nor repel one another, beyond their own images 7 to 10 Å away. Whether the solute would dissolve or precipitate isn't tested. A site is set aside if the boundary rebuilds around it and stays so without the solute. In the small cell one grain can slide about 1 Å towards a solute. Such sites are kept, and their number is rough. A solute with no preference comes out near −0.05 eV, since the sites that are counted can make several monolayers. A solute with spin starts from one state in each cell, and no lower one is sought. In test cells of non-magnetic metals, of which only Cu's had a grain boundary, other starts lowered none by more than 0.13 eV, except Co in Au (0.7 eV).", "values": [{"property": "volume that one dissolved atom adds", "value": 3.911, "unit": "Å³"}, {"property": "free energy of segregation to the boundaries", "value": -0.928, "unit": "eV"}, {"property": "segregation energy at the deepest site that was calculated", "value": -1.268, "unit": "eV"}], "free_energy_of_segregation_eV_by_kelvin": {"400": -1.007, "500": -0.983, "600": -0.966, "700": -0.949, "800": -0.928, "900": -0.905}, "report": "Cu is fcc here, with a = 3.577 Å and a bulk modulus of 163 GPa.\nIn the grain, S (in place of one Cu, 12 neighbours at 2.56 Å and the next at 3.60) changes the volume by +3.91 Å³, or +34% of one Cu atom's. The learned potential PET-OMat relaxed that cell, and r²SCAN's forces on it were too small to ask for a further step.\nThe energy to move one S from the grain to each site, without vibrations, so that a negative one attracts it. The learned potential PET-OMat picked and first relaxed these sites, and r²SCAN in the DFT code relaxed them further wherever its forces asked for that. A site's number names a place in that clean boundary, and is the same for every solute in this metal. Its count can take in other sites that are nearly alike.\n  Σ5(210) tilt, clean 1.04 J/m² at 0 K:\n    -1.27 eV, counted as 14.0 sites/nm² (in place of one Cu, 0.1 Å from site 1, with like sites only 2.27 Å apart, 7 neighbours at 2.21–2.45 Å and the next at 2.81)\n    -1.00 eV, counted as 7.0 sites/nm² (interstitial, 11 neighbours at 2.22–3.01 Å and the next at 3.64)\n    -0.78 eV, counted as 7.0 sites/nm² (in place of one Cu, with the grains slid, 8 neighbours at 2.24–2.55 Å and the next at 3.09)\n  Σ9(221) tilt, clean 0.86 J/m² at 0 K:\n    -0.74 eV, counted as 10.4 sites/nm² (in place of one Cu, 0.1 Å from site 2, with like sites only 2.53 Å apart, 10 neighbours at 2.36–2.58 Å and the next at 3.53)\n    -0.64 eV, counted as 10.4 sites/nm² (interstitial, with like sites only 2.52 Å apart, 8 neighbours at 2.17–2.35 Å and the next at 3.19)\n    -0.61 eV, counted as 5.2 sites/nm² (in place of one Cu, 0.2 Å from site 3, with like sites only 2.53 Å apart, 10 neighbours at 2.33–2.73 Å and the next at 3.32)\n    -0.57 eV, counted as 5.2 sites/nm² (in place of one Cu, 0.2 Å from site 4, with like sites only 2.53 Å apart, 10 neighbours at 2.34–2.63 Å and the next at 3.26)\n    Sites set aside, since the metal stayed rebuilt in the potential once the solute was gone: 2.\n  Σ5(100) twist, clean 0.87 J/m² at 0 K:\n    -0.94 eV, counted as 3.1 sites/nm² (in place of one Cu, with the grains slid, 9 neighbours at 2.34–2.55 Å and the next at 3.04)\n    -0.79 eV, counted as 25.0 sites/nm² (in place of one Cu, 0.3 Å from site 1, with like sites only 2.35 Å apart, 9 neighbours at 2.30–2.55 Å and the next at 3.10)\n    -0.69 eV, counted as 12.5 sites/nm² (interstitial, with like sites only 2.72 Å apart, 9 neighbours at 2.21–2.50 Å and the next at 3.22)\n    Sites set aside, since the metal stayed rebuilt in the potential once the solute was gone: 1.\nTo the three boundaries together, at 800 K and a quarter of a monolayer, the free energy of segregation is -0.93 eV. It would be -1.06 without the vibrations and thermal expansion, which are the learned potential's, on the structures that it relaxed.\nThe isotherm gives every solute a lone atom's energy, even on neighbouring sites. If only every second one could fill where like sites are marked as close, and no site but those listed, the free energy would be -0.86 eV.", "cells": [{"cell": "clean grain", "dft_version": "0.2.0", "k_mesh": [6, 6, 6], "energy_eV": -716173.368090774, "stress_GPa": [[-0.0239, 0.0, -0.0], [0.0, -0.0239, -0.0], [-0.0, -0.0, -0.0239]], "total_site_moment_bohr_magnetons": 0.0, "start_made_by": "the ideal lattice", "start_angstrom": {"symbols": ["Cu", "Cu", "Cu", "Cu", "Cu", "Cu", "Cu", "Cu", "Cu", "Cu", "Cu", "Cu", "Cu", "Cu", "Cu", "Cu", "Cu", "Cu", "Cu", "Cu", "Cu", "Cu", "Cu", "Cu", "Cu", "Cu", "Cu", "Cu", "Cu", "Cu", "Cu", "Cu", "Cu", "Cu", "Cu", "Cu", "Cu", "Cu", "Cu", "Cu", "Cu", "Cu", "Cu", "Cu", "Cu", "Cu", "Cu", "Cu", "Cu", "Cu", "Cu", "Cu", "Cu", "Cu", "Cu", "Cu", "Cu", "Cu", "Cu", "Cu", "Cu", "Cu", "Cu", "Cu", "Cu", "Cu", "Cu", "Cu", "Cu", "Cu", "Cu", "Cu", "Cu", "Cu", "Cu", "Cu", "Cu", "Cu", "Cu", "Cu", "Cu", "Cu", "Cu", "Cu", "Cu", "Cu", "Cu", "Cu", "Cu", "Cu", "Cu", "Cu", "Cu", "Cu", "Cu", "Cu", "Cu", "Cu", "Cu", "Cu", "Cu", "Cu", "Cu", "Cu", "Cu", "Cu", "Cu", "Cu"], "cell": [[10.7304, 0.0, 0.0], [0.0, 10.7304, 0.0], [0.0, 0.0, 10.7304]], "positions": [[0.0, 0.0, 0.0], [0.0, 1.7884, 1.7884], [1.7884, 0.0, 1.7884], [1.7884, 1.7884, 0.0], [0.0, 0.0, 3.5768], [0.0, 1.7884, 5.3652], [1.7884, 0.0, 5.3652], [1.7884, 1.7884, 3.5768], [0.0, 0.0, 7.1536], [0.0, 1.7884, 8.942], [1.7884, 0.0, 8.942], [1.7884, 1.7884, 7.1536], [0.0, 3.5768, 0.0], [0.0, 5.3652, 1.7884], [1.7884, 3.5768, 1.7884], [1.7884, 5.3652, 0.0], [0.0, 3.5768, 3.5768], [0.0, 5.3652, 5.3652], [1.7884, 3.5768, 5.3652], [1.7884, 5.3652, 3.5768], [0.0, 3.5768, 7.1536], [0.0, 5.3652, 8.942], [1.7884, 3.5768, 8.942], [1.7884, 5.3652, 7.1536], [0.0, 7.1536, 0.0], [0.0, 8.942, 1.7884], [1.7884, 7.1536, 1.7884], [1.7884, 8.942, 0.0], [0.0, 7.1536, 3.5768], [0.0, 8.942, 5.3652], [1.7884, 7.1536, 5.3652], [1.7884, 8.942, 3.5768], [0.0, 7.1536, 7.1536], [0.0, 8.942, 8.942], [1.7884, 7.1536, 8.942], [1.7884, 8.942, 7.1536], [3.5768, 0.0, 0.0], [3.5768, 1.7884, 1.7884], [5.3652, 0.0, 1.7884], [5.3652, 1.7884, 0.0], [3.5768, 0.0, 3.5768], [3.5768, 1.7884, 5.3652], [5.3652, 0.0, 5.3652], [5.3652, 1.7884, 3.5768], [3.5768, 0.0, 7.1536], [3.5768, 1.7884, 8.942], [5.3652, 0.0, 8.942], [5.3652, 1.7884, 7.1536], [3.5768, 3.5768, 0.0], [3.5768, 5.3652, 1.7884], [5.3652, 3.5768, 1.7884], [5.3652, 5.3652, 0.0], [3.5768, 3.5768, 3.5768], [3.5768, 5.3652, 5.3652], [5.3652, 3.5768, 5.3652], [5.3652, 5.3652, 3.5768], [3.5768, 3.5768, 7.1536], [3.5768, 5.3652, 8.942], [5.3652, 3.5768, 8.942], [5.3652, 5.3652, 7.1536], [3.5768, 7.1536, 0.0], [3.5768, 8.942, 1.7884], [5.3652, 7.1536, 1.7884], [5.3652, 8.942, 0.0], [3.5768, 7.1536, 3.5768], [3.5768, 8.942, 5.3652], [5.3652, 7.1536, 5.3652], [5.3652, 8.942, 3.5768], [3.5768, 7.1536, 7.1536], [3.5768, 8.942, 8.942], [5.3652, 7.1536, 8.942], [5.3652, 8.942, 7.1536], [7.1536, 0.0, 0.0], [7.1536, 1.7884, 1.7884], [8.942, 0.0, 1.7884], [8.942, 1.7884, 0.0], [7.1536, 0.0, 3.5768], [7.1536, 1.7884, 5.3652], [8.942, 0.0, 5.3652], [8.942, 1.7884, 3.5768], [7.1536, 0.0, 7.1536], [7.1536, 1.7884, 8.942], [8.942, 0.0, 8.942], [8.942, 1.7884, 7.1536], [7.1536, 3.5768, 0.0], [7.1536, 5.3652, 1.7884], [8.942, 3.5768, 1.7884], [8.942, 5.3652, 0.0], [7.1536, 3.5768, 3.5768], [7.1536, 5.3652, 5.3652], [8.942, 3.5768, 5.3652], [8.942, 5.3652, 3.5768], [7.1536, 3.5768, 7.1536], [7.1536, 5.3652, 8.942], [8.942, 3.5768, 8.942], [8.942, 5.3652, 7.1536], [7.1536, 7.1536, 0.0], [7.1536, 8.942, 1.7884], [8.942, 7.1536, 1.7884], [8.942, 8.942, 0.0], [7.1536, 7.1536, 3.5768], [7.1536, 8.942, 5.3652], [8.942, 7.1536, 5.3652], [8.942, 8.942, 3.5768], [7.1536, 7.1536, 7.1536], [7.1536, 8.942, 8.942], [8.942, 7.1536, 8.942], [8.942, 8.942, 7.1536]]}, "relaxed_by_dft_angstrom": {"symbols": ["Cu", "Cu", "Cu", "Cu", "Cu", "Cu", "Cu", "Cu", "Cu", "Cu", "Cu", "Cu", "Cu", "Cu", "Cu", "Cu", "Cu", "Cu", "Cu", "Cu", "Cu", "Cu", "Cu", "Cu", "Cu", "Cu", "Cu", "Cu", "Cu", "Cu", "Cu", "Cu", "Cu", "Cu", "Cu", "Cu", "Cu", "Cu", "Cu", "Cu", "Cu", "Cu", "Cu", "Cu", "Cu", "Cu", "Cu", "Cu", "Cu", "Cu", "Cu", "Cu", "Cu", "Cu", "Cu", "Cu", "Cu", "Cu", "Cu", "Cu", "Cu", "Cu", "Cu", "Cu", "Cu", "Cu", "Cu", "Cu", "Cu", "Cu", "Cu", "Cu", "Cu", "Cu", "Cu", "Cu", "Cu", "Cu", "Cu", "Cu", "Cu", "Cu", "Cu", "Cu", "Cu", "Cu", "Cu", "Cu", "Cu", "Cu", "Cu", "Cu", "Cu", "Cu", "Cu", "Cu", "Cu", "Cu", "Cu", "Cu", "Cu", "Cu", "Cu", "Cu", "Cu", "Cu", "Cu", "Cu"], "cell": [[10.7304, 0.0, 0.0], [0.0, 10.7304, 0.0], [0.0, 0.0, 10.7304]], "positions": [[-0.0, -0.0, -0.0], [-0.0, 1.7884, 1.7884], [1.7884, -0.0, 1.7884], [1.7884, 1.7884, -0.0], [-0.0, -0.0, 3.5768], [-0.0, 1.7884, 5.3652], [1.7884, -0.0, 5.3652], [1.7884, 1.7884, 3.5768], [-0.0, -0.0, 7.1536], [-0.0, 1.7884, 8.942], [1.7884, -0.0, 8.942], [1.7884, 1.7884, 7.1536], [-0.0, 3.5768, -0.0], [-0.0, 5.3652, 1.7884], [1.7884, 3.5768, 1.7884], [1.7884, 5.3652, -0.0], [-0.0, 3.5768, 3.5768], [-0.0, 5.3652, 5.3652], [1.7884, 3.5768, 5.3652], [1.7884, 5.3652, 3.5768], [-0.0, 3.5768, 7.1536], [-0.0, 5.3652, 8.942], [1.7884, 3.5768, 8.942], [1.7884, 5.3652, 7.1536], [-0.0, 7.1536, -0.0], [-0.0, 8.942, 1.7884], [1.7884, 7.1536, 1.7884], [1.7884, 8.942, -0.0], [-0.0, 7.1536, 3.5768], [-0.0, 8.942, 5.3652], [1.7884, 7.1536, 5.3652], [1.7884, 8.942, 3.5768], [-0.0, 7.1536, 7.1536], [-0.0, 8.942, 8.942], [1.7884, 7.1536, 8.942], [1.7884, 8.942, 7.1536], [3.5768, -0.0, -0.0], [3.5768, 1.7884, 1.7884], [5.3652, -0.0, 1.7884], [5.3652, 1.7884, -0.0], [3.5768, -0.0, 3.5768], [3.5768, 1.7884, 5.3652], [5.3652, -0.0, 5.3652], [5.3652, 1.7884, 3.5768], [3.5768, -0.0, 7.1536], [3.5768, 1.7884, 8.942], [5.3652, -0.0, 8.942], [5.3652, 1.7884, 7.1536], [3.5768, 3.5768, -0.0], [3.5768, 5.3652, 1.7884], [5.3652, 3.5768, 1.7884], [5.3652, 5.3652, -0.0], [3.5768, 3.5768, 3.5768], [3.5768, 5.3652, 5.3652], [5.3652, 3.5768, 5.3652], [5.3652, 5.3652, 3.5768], [3.5768, 3.5768, 7.1536], [3.5768, 5.3652, 8.942], [5.3652, 3.5768, 8.942], [5.3652, 5.3652, 7.1536], [3.5768, 7.1536, -0.0], [3.5768, 8.942, 1.7884], [5.3652, 7.1536, 1.7884], [5.3652, 8.942, -0.0], [3.5768, 7.1536, 3.5768], [3.5768, 8.942, 5.3652], [5.3652, 7.1536, 5.3652], [5.3652, 8.942, 3.5768], [3.5768, 7.1536, 7.1536], [3.5768, 8.942, 8.942], [5.3652, 7.1536, 8.942], [5.3652, 8.942, 7.1536], [7.1536, -0.0, -0.0], [7.1536, 1.7884, 1.7884], [8.942, -0.0, 1.7884], [8.942, 1.7884, -0.0], [7.1536, -0.0, 3.5768], [7.1536, 1.7884, 5.3652], [8.942, -0.0, 5.3652], [8.942, 1.7884, 3.5768], [7.1536, -0.0, 7.1536], [7.1536, 1.7884, 8.942], [8.942, -0.0, 8.942], [8.942, 1.7884, 7.1536], [7.1536, 3.5768, -0.0], [7.1536, 5.3652, 1.7884], [8.942, 3.5768, 1.7884], [8.942, 5.3652, -0.0], [7.1536, 3.5768, 3.5768], [7.1536, 5.3652, 5.3652], [8.942, 3.5768, 5.3652], [8.942, 5.3652, 3.5768], [7.1536, 3.5768, 7.1536], [7.1536, 5.3652, 8.942], [8.942, 3.5768, 8.942], [8.942, 5.3652, 7.1536], [7.1536, 7.1536, -0.0], [7.1536, 8.942, 1.7884], [8.942, 7.1536, 1.7884], [8.942, 8.942, -0.0], [7.1536, 7.1536, 3.5768], [7.1536, 8.942, 5.3652], [8.942, 7.1536, 5.3652], [8.942, 8.942, 3.5768], [7.1536, 7.1536, 7.1536], [7.1536, 8.942, 8.942], [8.942, 7.1536, 8.942], [8.942, 8.942, 7.1536]]}}, {"cell": "grain with one S", "site": "in place of one Cu, 12 neighbours at 2.56 Å and the next at 3.60", "energy_from_the_grain_eV": 0.0, "k_mesh": [6, 6, 6], "energy_eV": -710447.3095140063, "stress_GPa": [[-0.5405, 0.0, 0.0], [0.0, -0.5405, 0.0], [0.0, 0.0, -0.5405]], "total_site_moment_bohr_magnetons": 0.0, "start_made_by": "relaxation in the learned potential PET-OMat", "start_angstrom": {"symbols": ["S", "Cu", "Cu", "Cu", "Cu", "Cu", "Cu", "Cu", "Cu", "Cu", "Cu", "Cu", "Cu", "Cu", "Cu", "Cu", "Cu", "Cu", "Cu", "Cu", "Cu", "Cu", "Cu", "Cu", "Cu", "Cu", "Cu", "Cu", "Cu", "Cu", "Cu", "Cu", "Cu", "Cu", "Cu", "Cu", "Cu", "Cu", "Cu", "Cu", "Cu", "Cu", "Cu", "Cu", "Cu", "Cu", "Cu", "Cu", "Cu", "Cu", "Cu", "Cu", "Cu", "Cu", "Cu", "Cu", "Cu", "Cu", "Cu", "Cu", "Cu", "Cu", "Cu", "Cu", "Cu", "Cu", "Cu", "Cu", "Cu", "Cu", "Cu", "Cu", "Cu", "Cu", "Cu", "Cu", "Cu", "Cu", "Cu", "Cu", "Cu", "Cu", "Cu", "Cu", "Cu", "Cu", "Cu", "Cu", "Cu", "Cu", "Cu", "Cu", "Cu", "Cu", "Cu", "Cu", "Cu", "Cu", "Cu", "Cu", "Cu", "Cu", "Cu", "Cu", "Cu", "Cu", "Cu", "Cu"], "cell": [[10.7304, 0.0, 0.0], [0.0, 10.7304, 0.0], [0.0, 0.0, 10.7304]], "positions": [[0.001142, 0.002503, 0.005775], [0.001142, 1.811374, 1.814646], [1.810012, 0.002503, 1.814646], [1.810012, 1.811374, 0.005775], [0.001142, 0.002503, 3.604991], [0.001142, 1.797524, 5.370975], [1.796162, 0.002503, 5.370975], [1.791931, 1.793292, 3.586018], [0.001142, 0.002503, 7.136959], [0.001142, 1.811374, 8.927304], [1.810012, 0.002503, 8.927304], [1.791931, 1.793292, 7.155932], [0.001142, 3.601719, 0.005775], [0.001142, 5.367703, 1.800796], [1.791931, 3.582746, 1.796564], [1.796162, 5.367703, 0.005775], [0.001142, 3.582441, 3.585713], [0.001142, 5.367703, 5.370975], [1.791897, 3.581271, 5.370975], [1.791897, 5.367703, 3.584543], [0.001142, 3.582441, 7.156237], [0.001142, 5.367703, 8.941155], [1.791931, 3.582746, 8.945386], [1.791897, 5.367703, 7.157407], [0.001142, 7.133687, 0.005775], [0.001142, 8.924032, 1.814646], [1.791931, 7.15266, 1.796564], [1.810012, 8.924032, 0.005775], [0.001142, 7.152965, 3.585713], [0.001142, 8.937883, 5.370975], [1.791897, 7.154135, 5.370975], [1.791931, 8.942114, 3.586018], [0.001142, 7.152965, 7.156237], [0.001142, 8.924032, 8.927304], [1.791931, 7.15266, 8.945386], [1.791931, 8.942114, 7.155932], [3.600358, 0.002503, 0.005775], [3.581385, 1.793292, 1.796564], [5.366342, 0.002503, 1.800796], [5.366342, 1.797524, 0.005775], [3.581079, 0.002503, 3.585713], [3.57991, 1.793259, 5.370975], [5.366342, 0.002503, 5.370975], [5.366342, 1.793259, 3.584543], [3.581079, 0.002503, 7.156237], [3.581385, 1.793292, 8.945386], [5.366342, 0.002503, 8.941155], [5.366342, 1.793259, 7.157407], [3.581079, 3.582441, 0.005775], [3.57991, 5.367703, 1.79653], [5.366342, 3.581271, 1.79653], [5.366342, 5.367703, 0.005775], [3.579954, 3.581315, 3.584587], [3.57954, 5.367703, 5.370975], [5.366342, 3.580902, 5.370975], [5.366342, 5.367703, 3.584174], [3.579954, 3.581315, 7.157363], [3.57991, 5.367703, 8.94542], [5.366342, 3.581271, 8.94542], [5.366342, 5.367703, 7.157776], [3.581079, 7.152965, 0.005775], [3.581385, 8.942114, 1.796564], [5.366342, 7.154135, 1.79653], [5.366342, 8.937883, 0.005775], [3.579954, 7.154091, 3.584587], [3.57991, 8.942148, 5.370975], [5.366342, 7.154505, 5.370975], [5.366342, 8.942148, 3.584543], [3.579954, 7.154091, 7.157363], [3.581385, 8.942114, 8.945386], [5.366342, 7.154135, 8.94542], [5.366342, 8.942148, 7.157407], [7.132326, 0.002503, 0.005775], [7.151299, 1.793292, 1.796564], [8.922671, 0.002503, 1.814646], [8.922671, 1.811374, 0.005775], [7.151604, 0.002503, 3.585713], [7.152773, 1.793259, 5.370975], [8.936521, 0.002503, 5.370975], [8.940753, 1.793292, 3.586018], [7.151604, 0.002503, 7.156237], [7.151299, 1.793292, 8.945386], [8.922671, 0.002503, 8.927304], [8.940753, 1.793292, 7.155932], [7.151604, 3.582441, 0.005775], [7.152773, 5.367703, 1.79653], [8.940753, 3.582746, 1.796564], [8.936521, 5.367703, 0.005775], [7.15273, 3.581315, 3.584587], [7.153143, 5.367703, 5.370975], [8.940786, 3.581271, 5.370975], [8.940786, 5.367703, 3.584543], [7.15273, 3.581315, 7.157363], [7.152773, 5.367703, 8.94542], [8.940753, 3.582746, 8.945386], [8.940786, 5.367703, 7.157407], [7.151604, 7.152965, 0.005775], [7.151299, 8.942114, 1.796564], [8.940753, 7.15266, 1.796564], [8.922671, 8.924032, 0.005775], [7.15273, 7.154091, 3.584587], [7.152773, 8.942148, 5.370975], [8.940786, 7.154135, 5.370975], [8.940753, 8.942114, 3.586018], [7.15273, 7.154091, 7.157363], [7.151299, 8.942114, 8.945386], [8.940753, 7.15266, 8.945386], [8.940753, 8.942114, 7.155932]]}, "relaxed_by_dft_angstrom": {"symbols": ["S", "Cu", "Cu", "Cu", "Cu", "Cu", "Cu", "Cu", "Cu", "Cu", "Cu", "Cu", "Cu", "Cu", "Cu", "Cu", "Cu", "Cu", "Cu", "Cu", "Cu", "Cu", "Cu", "Cu", "Cu", "Cu", "Cu", "Cu", "Cu", "Cu", "Cu", "Cu", "Cu", "Cu", "Cu", "Cu", "Cu", "Cu", "Cu", "Cu", "Cu", "Cu", "Cu", "Cu", "Cu", "Cu", "Cu", "Cu", "Cu", "Cu", "Cu", "Cu", "Cu", "Cu", "Cu", "Cu", "Cu", "Cu", "Cu", "Cu", "Cu", "Cu", "Cu", "Cu", "Cu", "Cu", "Cu", "Cu", "Cu", "Cu", "Cu", "Cu", "Cu", "Cu", "Cu", "Cu", "Cu", "Cu", "Cu", "Cu", "Cu", "Cu", "Cu", "Cu", "Cu", "Cu", "Cu", "Cu", "Cu", "Cu", "Cu", "Cu", "Cu", "Cu", "Cu", "Cu", "Cu", "Cu", "Cu", "Cu", "Cu", "Cu", "Cu", "Cu", "Cu", "Cu", "Cu", "Cu"], "cell": [[10.7304, 0.0, 0.0], [0.0, 10.7304, 0.0], [0.0, 0.0, 10.7304]], "positions": [[0.001142, 0.002503, 0.005775], [0.001142, 1.811374, 1.814646], [1.810013, 0.002503, 1.814646], [1.810013, 1.811374, 0.005775], [0.001142, 0.002503, 3.604991], [0.001142, 1.797524, 5.370975], [1.796162, 0.002503, 5.370975], [1.791931, 1.793292, 3.586018], [0.001142, 0.002503, 7.136959], [0.001142, 1.811374, 8.927304], [1.810013, 0.002503, 8.927304], [1.791931, 1.793292, 7.155932], [0.001142, 3.601719, 0.005775], [0.001142, 5.367703, 1.800796], [1.791931, 3.582746, 1.796564], [1.796162, 5.367703, 0.005775], [0.001142, 3.582441, 3.585713], [0.001142, 5.367703, 5.370975], [1.791897, 3.581271, 5.370975], [1.791897, 5.367703, 3.584543], [0.001142, 3.582441, 7.156237], [0.001142, 5.367703, 8.941155], [1.791931, 3.582746, 8.945386], [1.791897, 5.367703, 7.157407], [0.001142, 7.133687, 0.005775], [0.001142, 8.924032, 1.814646], [1.791931, 7.15266, 1.796564], [1.810013, 8.924032, 0.005775], [0.001142, 7.152965, 3.585713], [0.001142, 8.937883, 5.370975], [1.791897, 7.154135, 5.370975], [1.791931, 8.942114, 3.586018], [0.001142, 7.152965, 7.156237], [0.001142, 8.924032, 8.927304], [1.791931, 7.15266, 8.945386], [1.791931, 8.942114, 7.155932], [3.600358, 0.002503, 0.005775], [3.581385, 1.793292, 1.796564], [5.366342, 0.002503, 1.800796], [5.366342, 1.797524, 0.005775], [3.58108, 0.002503, 3.585713], [3.57991, 1.793258, 5.370975], [5.366342, 0.002503, 5.370975], [5.366342, 1.793258, 3.584543], [3.58108, 0.002503, 7.156237], [3.581385, 1.793292, 8.945386], [5.366342, 0.002503, 8.941155], [5.366342, 1.793258, 7.157407], [3.58108, 3.582441, 0.005775], [3.57991, 5.367703, 1.79653], [5.366342, 3.581271, 1.79653], [5.366342, 5.367703, 0.005775], [3.579954, 3.581315, 3.584587], [3.57954, 5.367703, 5.370975], [5.366342, 3.580902, 5.370975], [5.366342, 5.367703, 3.584174], [3.579954, 3.581315, 7.157363], [3.57991, 5.367703, 8.94542], [5.366342, 3.581271, 8.94542], [5.366342, 5.367703, 7.157776], [3.58108, 7.152965, 0.005775], [3.581385, 8.942114, 1.796564], [5.366342, 7.154135, 1.79653], [5.366342, 8.937883, 0.005775], [3.579954, 7.154091, 3.584587], [3.57991, 8.942148, 5.370975], [5.366342, 7.154504, 5.370975], [5.366342, 8.942148, 3.584543], [3.579954, 7.154091, 7.157363], [3.581385, 8.942114, 8.945386], [5.366342, 7.154135, 8.94542], [5.366342, 8.942148, 7.157407], [7.132326, 0.002503, 0.005775], [7.151299, 1.793292, 1.796564], [8.922671, 0.002503, 1.814646], [8.922671, 1.811374, 0.005775], [7.151604, 0.002503, 3.585713], [7.152774, 1.793258, 5.370975], [8.936521, 0.002503, 5.370975], [8.940753, 1.793292, 3.586018], [7.151604, 0.002503, 7.156237], [7.151299, 1.793292, 8.945386], [8.922671, 0.002503, 8.927304], [8.940753, 1.793292, 7.155932], [7.151604, 3.582441, 0.005775], [7.152774, 5.367703, 1.79653], [8.940753, 3.582746, 1.796564], [8.936521, 5.367703, 0.005775], [7.15273, 3.581315, 3.584587], [7.153143, 5.367703, 5.370975], [8.940786, 3.581271, 5.370975], [8.940786, 5.367703, 3.584543], [7.15273, 3.581315, 7.157363], [7.152774, 5.367703, 8.94542], [8.940753, 3.582746, 8.945386], [8.940786, 5.367703, 7.157407], [7.151604, 7.152965, 0.005775], [7.151299, 8.942114, 1.796564], [8.940753, 7.15266, 1.796564], [8.922671, 8.924032, 0.005775], [7.15273, 7.154091, 3.584587], [7.152774, 8.942148, 5.370975], [8.940786, 7.154135, 5.370975], [8.940753, 8.942114, 3.586018], [7.15273, 7.154091, 7.157363], [7.151299, 8.942114, 8.945386], [8.940753, 7.15266, 8.945386], [8.940753, 8.942114, 7.155932]]}}, {"cell": "clean Σ5(210) tilt boundary", "dft_version": "0.2.0", "k_mesh": [5, 4, 2], "energy_eV": -583541.2245810655, "stress_GPa": [[1.6863, 0.0022, -0.0422], [0.0022, 2.2322, -0.0148], [-0.0422, -0.0148, 0.4077]], "total_site_moment_bohr_magnetons": 0.0, "start_made_by": "relaxation in the learned potential PET-OMat", "start_angstrom": {"symbols": ["Cu", "Cu", "Cu", "Cu", "Cu", "Cu", "Cu", "Cu", "Cu", "Cu", "Cu", "Cu", "Cu", "Cu", "Cu", "Cu", "Cu", "Cu", "Cu", "Cu", "Cu", "Cu", "Cu", "Cu", "Cu", "Cu", "Cu", "Cu", "Cu", "Cu", "Cu", "Cu", "Cu", "Cu", "Cu", "Cu", "Cu", "Cu", "Cu", "Cu", "Cu", "Cu", "Cu", "Cu", "Cu", "Cu", "Cu", "Cu", "Cu", "Cu", "Cu", "Cu", "Cu", "Cu", "Cu", "Cu", "Cu", "Cu", "Cu", "Cu", "Cu", "Cu", "Cu", "Cu", "Cu", "Cu", "Cu", "Cu", "Cu", "Cu", "Cu", "Cu", "Cu", "Cu", "Cu", "Cu", "Cu", "Cu", "Cu", "Cu", "Cu", "Cu", "Cu", "Cu", "Cu", "Cu", "Cu", "Cu"], "cell": [[7.1536, 0.0, 0.0], [0.0, 7.997968, -0.0], [1.758593, 0.866447, 18.300013]], "positions": [[3.562939, 0.94351, 14.136372], [5.345896, 2.512504, 15.267033], [3.558247, 4.099285, 15.811182], [3.557075, 1.659672, 16.693875], [5.344671, 3.305756, 17.542357], [7.162472, 0.019972, 0.011272], [1.796867, 1.599619, 0.7802], [3.584463, 3.245703, 1.628682], [3.583291, 0.806091, 2.511375], [1.795642, 2.392871, 3.055524], [1.790199, 7.960849, 4.186185], [5.35631, 2.478692, 12.999108], [3.5673, 4.066663, 12.468196], [3.568505, 1.630725, 11.571535], [5.35801, 3.269943, 10.727348], [1.781552, 0.850951, 9.980081], [3.570769, 2.452688, 9.161279], [5.359986, 4.054424, 8.342476], [1.783528, 1.635432, 7.595209], [3.573033, 3.27465, 6.751022], [3.574239, 0.838712, 5.854361], [1.785228, 2.426683, 5.32345], [5.351339, 4.942494, 14.136372], [7.134296, 6.511488, 15.267033], [5.346647, 8.098268, 15.811182], [5.345475, 5.658656, 16.693875], [7.133071, 7.30474, 17.542357], [1.797272, 4.018956, 0.011272], [3.585267, 5.598603, 0.7802], [5.372863, 7.244687, 1.628682], [5.371691, 4.805074, 2.511375], [3.584042, 6.391855, 3.055524], [3.578599, 3.961865, 4.186185], [7.14471, 6.477676, 12.999108], [5.3557, 8.065647, 12.468196], [5.356905, 5.629709, 11.571535], [7.14641, 7.268927, 10.727348], [3.569952, 4.849935, 9.980081], [5.359169, 6.451671, 9.161279], [7.148386, 8.053408, 8.342476], [3.571928, 5.634416, 7.595209], [5.361433, 7.273634, 6.751022], [5.362639, 4.837696, 5.854361], [3.573628, 6.425667, 5.32345], [7.139739, 0.94351, 14.136372], [1.769096, 2.512504, 15.267033], [7.135047, 4.099285, 15.811182], [7.133875, 1.659672, 16.693875], [1.767871, 3.305756, 17.542357], [3.585672, 0.019972, 0.011272], [5.373667, 1.599619, 0.7802], [7.161263, 3.245703, 1.628682], [7.160091, 0.806091, 2.511375], [5.372442, 2.392871, 3.055524], [5.366999, 7.960849, 4.186185], [1.77951, 2.478692, 12.999108], [7.1441, 4.066663, 12.468196], [7.145305, 1.630725, 11.571535], [1.78121, 3.269943, 10.727348], [5.358352, 0.850951, 9.980081], [7.147569, 2.452688, 9.161279], [1.783186, 4.054424, 8.342476], [5.360328, 1.635432, 7.595209], [7.149833, 3.27465, 6.751022], [7.151039, 0.838712, 5.854361], [5.362028, 2.426683, 5.32345], [1.774539, 4.942494, 14.136372], [3.557496, 6.511488, 15.267033], [1.769847, 8.098268, 15.811182], [1.768675, 5.658656, 16.693875], [3.556271, 7.30474, 17.542357], [5.374072, 4.018956, 0.011272], [7.162067, 5.598603, 0.7802], [1.796063, 7.244687, 1.628682], [1.794891, 4.805074, 2.511375], [7.160842, 6.391855, 3.055524], [7.155399, 3.961865, 4.186185], [3.56791, 6.477676, 12.999108], [1.7789, 8.065647, 12.468196], [1.780105, 5.629709, 11.571535], [3.56961, 7.268927, 10.727348], [7.146752, 4.849935, 9.980081], [1.782369, 6.451671, 9.161279], [3.571586, 8.053408, 8.342476], [7.148728, 5.634416, 7.595209], [1.784633, 7.273634, 6.751022], [1.785839, 4.837696, 5.854361], [7.150428, 6.425667, 5.32345]]}, "relaxed_by_dft_angstrom": {"symbols": ["Cu", "Cu", "Cu", "Cu", "Cu", "Cu", "Cu", "Cu", "Cu", "Cu", "Cu", "Cu", "Cu", "Cu", "Cu", "Cu", "Cu", "Cu", "Cu", "Cu", "Cu", "Cu", "Cu", "Cu", "Cu", "Cu", "Cu", "Cu", "Cu", "Cu", "Cu", "Cu", "Cu", "Cu", "Cu", "Cu", "Cu", "Cu", "Cu", "Cu", "Cu", "Cu", "Cu", "Cu", "Cu", "Cu", "Cu", "Cu", "Cu", "Cu", "Cu", "Cu", "Cu", "Cu", "Cu", "Cu", "Cu", "Cu", "Cu", "Cu", "Cu", "Cu", "Cu", "Cu", "Cu", "Cu", "Cu", "Cu", "Cu", "Cu", "Cu", "Cu", "Cu", "Cu", "Cu", "Cu", "Cu", "Cu", "Cu", "Cu", "Cu", "Cu", "Cu", "Cu", "Cu", "Cu", "Cu", "Cu"], "cell": [[7.1536, 0.0, 0.0], [0.0, 7.997968, 0.0], [1.758593, 0.866447, 18.300013]], "positions": [[3.562939, 0.94351, 14.136372], [5.345896, 2.512504, 15.267033], [3.558247, 4.099284, 15.811182], [3.557075, 1.659672, 16.693875], [5.344671, 3.305756, 17.542357], [7.162473, 0.019972, 0.011272], [1.796867, 1.599619, 0.7802], [3.584463, 3.245703, 1.628682], [3.583291, 0.806091, 2.511375], [1.795642, 2.392871, 3.055524], [1.790199, 7.960849, 4.186185], [5.35631, 2.478692, 12.999108], [3.5673, 4.066663, 12.468196], [3.568505, 1.630725, 11.571535], [5.35801, 3.269943, 10.727348], [1.781552, 0.850951, 9.980081], [3.570769, 2.452687, 9.161279], [5.359986, 4.054424, 8.342476], [1.783528, 1.635432, 7.595209], [3.573033, 3.27465, 6.751022], [3.574239, 0.838712, 5.854361], [1.785228, 2.426683, 5.32345], [5.351339, 4.942494, 14.136372], [7.134296, 6.511488, 15.267033], [5.346647, 8.098268, 15.811182], [5.345475, 5.658656, 16.693875], [7.133071, 7.30474, 17.542357], [1.797273, 4.018956, 0.011272], [3.585267, 5.598603, 0.7802], [5.372863, 7.244687, 1.628682], [5.371691, 4.805075, 2.511375], [3.584042, 6.391855, 3.055524], [3.578599, 3.961865, 4.186185], [7.14471, 6.477676, 12.999108], [5.3557, 8.065647, 12.468196], [5.356905, 5.629709, 11.571535], [7.14641, 7.268927, 10.727348], [3.569952, 4.849935, 9.980081], [5.359169, 6.451672, 9.161279], [7.148386, 8.053408, 8.342476], [3.571928, 5.634416, 7.595209], [5.361433, 7.273634, 6.751022], [5.362639, 4.837696, 5.854361], [3.573628, 6.425667, 5.32345], [7.139739, 0.94351, 14.136372], [1.769096, 2.512504, 15.267033], [7.135047, 4.099284, 15.811182], [7.133875, 1.659672, 16.693875], [1.767871, 3.305756, 17.542357], [3.585673, 0.019972, 0.011272], [5.373667, 1.599619, 0.7802], [7.161263, 3.245703, 1.628682], [7.160091, 0.806091, 2.511375], [5.372442, 2.392871, 3.055524], [5.366999, 7.960849, 4.186185], [1.77951, 2.478692, 12.999108], [7.1441, 4.066663, 12.468196], [7.145305, 1.630725, 11.571535], [1.78121, 3.269943, 10.727348], [5.358352, 0.850951, 9.980081], [7.147569, 2.452687, 9.161279], [1.783186, 4.054424, 8.342476], [5.360328, 1.635432, 7.595209], [7.149833, 3.27465, 6.751022], [7.151039, 0.838712, 5.854361], [5.362028, 2.426683, 5.32345], [1.774539, 4.942494, 14.136372], [3.557496, 6.511488, 15.267033], [1.769847, 8.098268, 15.811182], [1.768675, 5.658656, 16.693875], [3.556271, 7.30474, 17.542357], [5.374073, 4.018956, 0.011272], [7.162067, 5.598603, 0.7802], [1.796063, 7.244687, 1.628682], [1.794891, 4.805075, 2.511375], [7.160842, 6.391855, 3.055524], [7.155399, 3.961865, 4.186185], [3.56791, 6.477676, 12.999108], [1.7789, 8.065647, 12.468196], [1.780105, 5.629709, 11.571535], [3.56961, 7.268927, 10.727348], [7.146752, 4.849935, 9.980081], [1.782369, 6.451672, 9.161279], [3.571586, 8.053408, 8.342476], [7.148728, 5.634416, 7.595209], [1.784633, 7.273634, 6.751022], [1.785839, 4.837696, 5.854361], [7.150428, 6.425667, 5.32345]]}}, {"cell": "Σ5(210) tilt boundary with one S", "site": "in place of one Cu, 0.1 Å from site 1, with like sites only 2.27 Å apart, 7 neighbours at 2.21–2.45 Å and the next at 2.81", "energy_from_the_grain_eV": -1.268, "k_mesh": [5, 4, 2], "energy_eV": -577816.4360766129, "stress_GPa": [[1.3266, -0.0123, -0.0542], [-0.0123, 1.673, 0.1202], [-0.0542, 0.1202, -0.0861]], "total_site_moment_bohr_magnetons": 0.0, "start_made_by": "relaxation in the learned potential PET-OMat", "start_angstrom": {"symbols": ["Cu", "Cu", "Cu", "Cu", "Cu", "Cu", "Cu", "Cu", "Cu", "Cu", "Cu", "Cu", "Cu", "Cu", "Cu", "Cu", "Cu", "Cu", "Cu", "Cu", "Cu", "Cu", "Cu", "S", "Cu", "Cu", "Cu", "Cu", "Cu", "Cu", "Cu", "Cu", "Cu", "Cu", "Cu", "Cu", "Cu", "Cu", "Cu", "Cu", "Cu", "Cu", "Cu", "Cu", "Cu", "Cu", "Cu", "Cu", "Cu", "Cu", "Cu", "Cu", "Cu", "Cu", "Cu", "Cu", "Cu", "Cu", "Cu", "Cu", "Cu", "Cu", "Cu", "Cu", "Cu", "Cu", "Cu", "Cu", "Cu", "Cu", "Cu", "Cu", "Cu", "Cu", "Cu", "Cu", "Cu", "Cu", "Cu", "Cu", "Cu", "Cu", "Cu", "Cu", "Cu", "Cu", "Cu", "Cu"], "cell": [[7.1536, 0.0, 0.0], [0.0, 7.997968, 0.0], [1.758593, 0.866447, 18.300013]], "positions": [[3.563035, 0.916832, 14.135962], [5.304824, 2.497449, 15.27297], [3.55795, 4.084864, 15.891422], [3.557543, 1.589754, 16.692418], [5.343238, 3.290444, 17.555231], [7.16415, 0.003097, 0.004769], [1.79718, 1.579556, 0.782123], [3.576345, 3.232471, 1.63928], [3.583581, 0.793728, 2.514639], [1.795504, 2.378383, 3.0616], [1.788757, 7.965137, 4.194662], [5.314212, 2.509719, 12.989797], [3.567908, 4.094366, 12.360764], [3.568589, 1.638339, 11.547235], [5.36416, 3.297137, 10.71405], [1.772717, 0.864487, 9.987066], [3.570805, 2.472654, 9.159716], [5.359614, 4.075954, 8.337399], [1.781803, 1.64896, 7.602445], [3.573315, 3.290474, 6.753778], [3.575411, 0.850497, 5.865123], [1.784997, 2.435223, 5.329727], [5.209164, 4.836366, 14.100376], [7.130512, 6.413044, 15.373081], [5.397762, 8.080673, 15.748993], [5.353963, 5.636215, 16.702405], [7.133347, 7.31765, 17.557117], [1.79704, 4.017148, 0.019175], [3.587714, 5.5844, 0.793319], [5.372824, 7.22653, 1.628757], [5.371304, 4.796217, 2.536712], [3.58155, 6.385614, 3.065695], [3.577247, 3.959262, 4.193553], [7.145424, 6.517979, 13.169033], [5.365125, 8.099207, 12.478121], [5.391672, 5.662234, 11.603301], [7.145981, 7.274838, 10.810832], [3.57005, 4.88429, 9.970852], [5.368516, 6.469828, 9.178241], [7.148276, 8.061233, 8.374553], [3.57197, 5.655057, 7.599752], [5.362784, 7.286407, 6.762148], [5.361681, 4.852186, 5.850397], [3.572608, 6.44299, 5.332161], [7.140134, 1.166964, 14.0908], [1.811224, 2.498281, 15.27343], [7.135033, 4.061964, 15.736913], [7.133952, 1.705128, 16.700309], [1.769184, 3.29074, 17.555596], [3.584363, 0.0026, 0.004868], [5.37339, 1.577141, 0.79382], [7.168857, 3.23235, 1.63942], [7.159474, 0.794268, 2.513196], [5.371973, 2.383816, 3.060777], [5.368643, 7.960432, 4.189218], [1.821095, 2.50806, 12.989995], [7.143952, 4.083453, 12.491382], [7.145166, 1.670107, 11.568007], [1.775124, 3.297026, 10.71428], [5.367316, 0.864671, 9.987287], [7.147646, 2.472279, 9.158927], [1.783504, 4.07574, 8.337415], [5.362051, 1.64872, 7.602659], [7.149527, 3.289973, 6.751885], [7.14954, 0.848724, 5.871949], [5.36241, 2.435429, 5.329234], [1.919449, 4.83493, 14.097765], [3.556759, 6.499968, 15.272113], [1.718289, 8.080611, 15.749715], [1.758639, 5.636296, 16.700783], [3.556031, 7.277017, 17.542954], [5.373868, 3.986946, 0.055548], [7.159063, 5.584181, 0.793069], [1.79579, 7.23108, 1.632279], [1.794509, 4.79595, 2.526409], [7.162523, 6.385806, 3.065879], [7.156982, 3.959075, 4.192824], [3.567827, 6.504783, 12.996946], [1.769586, 8.098508, 12.477196], [1.745399, 5.66234, 11.602848], [3.569831, 7.281975, 10.732079], [7.146926, 4.869724, 9.97975], [1.772899, 6.469572, 9.178521], [3.571875, 8.06878, 8.356055], [7.148899, 5.650827, 7.599487], [1.783178, 7.287163, 6.764163], [1.786577, 4.851172, 5.850806], [7.151598, 6.440201, 5.332413]]}, "relaxed_by_dft_angstrom": {"symbols": ["Cu", "Cu", "Cu", "Cu", "Cu", "Cu", "Cu", "Cu", "Cu", "Cu", "Cu", "Cu", "Cu", "Cu", "Cu", "Cu", "Cu", "Cu", "Cu", "Cu", "Cu", "Cu", "Cu", "S", "Cu", "Cu", "Cu", "Cu", "Cu", "Cu", "Cu", "Cu", "Cu", "Cu", "Cu", "Cu", "Cu", "Cu", "Cu", "Cu", "Cu", "Cu", "Cu", "Cu", "Cu", "Cu", "Cu", "Cu", "Cu", "Cu", "Cu", "Cu", "Cu", "Cu", "Cu", "Cu", "Cu", "Cu", "Cu", "Cu", "Cu", "Cu", "Cu", "Cu", "Cu", "Cu", "Cu", "Cu", "Cu", "Cu", "Cu", "Cu", "Cu", "Cu", "Cu", "Cu", "Cu", "Cu", "Cu", "Cu", "Cu", "Cu", "Cu", "Cu", "Cu", "Cu", "Cu", "Cu"], "cell": [[7.1536, 0.0, 0.0], [0.0, 7.997968, 0.0], [1.758593, 0.866447, 18.300013]], "positions": [[3.563335, 0.909327, 14.132602], [5.313954, 2.498646, 15.272423], [3.558818, 4.08501, 15.896491], [3.557219, 1.596132, 16.692569], [5.344254, 3.290563, 17.557066], [7.164248, 0.000765, 0.01091], [1.796807, 1.581439, 0.783346], [3.574923, 3.231723, 1.645789], [3.582448, 0.796705, 2.507758], [1.794892, 2.379011, 3.065692], [1.788569, 7.970129, 4.196761], [5.319542, 2.500994, 12.990883], [3.567594, 4.08686, 12.356019], [3.56825, 1.640376, 11.547663], [5.362031, 3.293984, 10.711646], [1.773897, 0.86426, 9.983721], [3.570809, 2.472001, 9.155441], [5.358849, 4.076211, 8.335494], [1.781441, 1.653771, 7.601365], [3.574555, 3.294355, 6.749859], [3.574492, 0.854022, 5.874781], [1.785382, 2.441932, 5.329616], [5.204154, 4.817853, 14.093495], [7.130788, 6.425034, 15.361284], [5.388669, 8.086027, 15.77874], [5.352335, 5.637546, 16.708466], [7.134106, 7.314704, 17.572674], [1.796857, 4.017898, 0.023762], [3.58896, 5.584528, 0.799186], [5.37263, 7.227497, 1.642863], [5.372124, 4.80014, 2.532531], [3.576024, 6.38529, 3.071582], [3.576909, 3.967382, 4.196886], [7.143868, 6.506162, 13.149048], [5.362974, 8.09404, 12.457363], [5.388374, 5.659053, 11.594809], [7.14521, 7.271756, 10.798662], [3.570168, 4.883851, 9.968215], [5.366734, 6.471115, 9.172644], [7.147558, 8.06404, 8.369296], [3.572392, 5.657937, 7.599763], [5.363024, 7.289952, 6.759733], [5.363086, 4.855119, 5.861119], [3.575576, 6.446574, 5.333142], [7.140956, 1.154756, 14.086378], [1.803462, 2.501076, 15.27035], [7.134681, 4.063034, 15.773579], [7.135456, 1.70189, 16.7052], [1.768436, 3.290259, 17.556151], [3.584507, 0.001445, 0.01147], [5.37286, 1.576905, 0.79789], [7.170074, 3.231819, 1.644002], [7.160365, 0.796779, 2.50306], [5.372439, 2.390084, 3.062819], [5.36924, 7.967403, 4.187376], [1.815351, 2.50017, 12.989068], [7.144422, 4.076987, 12.462647], [7.145062, 1.667096, 11.564052], [1.777042, 3.293052, 10.710062], [5.365515, 0.864335, 9.985127], [7.147904, 2.473392, 9.157575], [1.784562, 4.076132, 8.333705], [5.362521, 1.654082, 7.602615], [7.148493, 3.292661, 6.749859], [7.150359, 0.85131, 5.881233], [5.362367, 2.435356, 5.327306], [1.925399, 4.817051, 14.092658], [3.557795, 6.494553, 15.268056], [1.729049, 8.08704, 15.776591], [1.760957, 5.638349, 16.707452], [3.556079, 7.277082, 17.541691], [5.374385, 3.984923, 0.067068], [7.157965, 5.585453, 0.799866], [1.795575, 7.229888, 1.636709], [1.793076, 4.794875, 2.518155], [7.167982, 6.386498, 3.073161], [7.156346, 3.96527, 4.195318], [3.567132, 6.49748, 12.993758], [1.771069, 8.093745, 12.45634], [1.747739, 5.658639, 11.594422], [3.569784, 7.280888, 10.728687], [7.146474, 4.868408, 9.97276], [1.774227, 6.472486, 9.172693], [3.571806, 8.070566, 8.350168], [7.148182, 5.654826, 7.599264], [1.782539, 7.290602, 6.759447], [1.785361, 4.858921, 5.858831], [7.148385, 6.444383, 5.333946]]}}, {"cell": "Σ5(210) tilt boundary with one S", "site": "interstitial, 11 neighbours at 2.22–3.01 Å and the next at 3.64", "energy_from_the_grain_eV": -1.0, "k_mesh": [5, 4, 2], "energy_eV": -584447.3033385713, "stress_GPa": [[-0.1115, -0.0139, -0.0595], [-0.0139, 0.1215, 0.0276], [-0.0595, 0.0276, -2.011]], "total_site_moment_bohr_magnetons": 0.0, "start_made_by": "relaxation in the learned potential PET-OMat", "start_angstrom": {"symbols": ["Cu", "Cu", "Cu", "Cu", "Cu", "Cu", "Cu", "Cu", "Cu", "Cu", "Cu", "Cu", "Cu", "Cu", "Cu", "Cu", "Cu", "Cu", "Cu", "Cu", "Cu", "Cu", "Cu", "Cu", "Cu", "Cu", "Cu", "Cu", "Cu", "Cu", "Cu", "Cu", "Cu", "Cu", "Cu", "Cu", "Cu", "Cu", "Cu", "Cu", "Cu", "Cu", "Cu", "Cu", "Cu", "Cu", "Cu", "Cu", "Cu", "Cu", "Cu", "Cu", "Cu", "Cu", "Cu", "Cu", "Cu", "Cu", "Cu", "Cu", "Cu", "Cu", "Cu", "Cu", "Cu", "Cu", "Cu", "Cu", "Cu", "Cu", "Cu", "Cu", "Cu", "Cu", "Cu", "Cu", "Cu", "Cu", "Cu", "Cu", "Cu", "Cu", "Cu", "Cu", "Cu", "Cu", "Cu", "Cu", "S"], "cell": [[7.1536, 0.0, 0.0], [0.0, 7.997968, 0.0], [1.758593, 0.866447, 18.300013]], "positions": [[3.564424, 0.710525, 14.148836], [5.449523, 2.457227, 15.335357], [3.55625, 4.140606, 16.09405], [3.556684, 1.616487, 16.776673], [5.367335, 3.287547, 17.624188], [7.162221, 0.002222, 0.063717], [1.796822, 1.597452, 0.825666], [3.589531, 3.248109, 1.692647], [3.579812, 0.809612, 2.553642], [1.794869, 2.394579, 3.085507], [1.789505, 7.967651, 4.206701], [5.445565, 2.435846, 12.969454], [3.569023, 4.120884, 12.224709], [3.569003, 1.59881, 11.517964], [5.377986, 3.260071, 10.682081], [1.779395, 0.842679, 9.96157], [3.570141, 2.461674, 9.146216], [5.363089, 4.06447, 8.31233], [1.788803, 1.643244, 7.592562], [3.571153, 3.292368, 6.753403], [3.574075, 0.858543, 5.8506], [1.787661, 2.444846, 5.340397], [5.409882, 5.022535, 14.155648], [7.134423, 6.498024, 15.294416], [5.354726, 8.053772, 15.887299], [5.363041, 5.660387, 16.77021], [7.133479, 7.278068, 17.600355], [1.797074, 4.022391, 0.11956], [3.587821, 5.593869, 0.838983], [5.372945, 7.242772, 1.668376], [5.371179, 4.812766, 2.577443], [3.583659, 6.402599, 3.08324], [3.579218, 3.965141, 4.216441], [7.143212, 6.476536, 13.004178], [5.36418, 8.034274, 12.421504], [5.372723, 5.642139, 11.529892], [7.14603, 7.252625, 10.701136], [3.570198, 4.862357, 9.913578], [5.360723, 6.458972, 9.13103], [7.148605, 8.062748, 8.330284], [3.5716, 5.647867, 7.575449], [5.361476, 7.294331, 6.746832], [5.362875, 4.862002, 5.839605], [3.573688, 6.451419, 5.334402], [7.138892, 0.865074, 14.152405], [1.665913, 2.459212, 15.332993], [7.134676, 4.11593, 15.908465], [7.134665, 1.621354, 16.77964], [1.744699, 3.287528, 17.623445], [3.586228, 0.002421, 0.063742], [5.373445, 1.584042, 0.849001], [7.155558, 3.247914, 1.691519], [7.163055, 0.809409, 2.552586], [5.372493, 2.392283, 3.097608], [5.367954, 7.969983, 4.205189], [1.688604, 2.431541, 12.96698], [7.144831, 4.090132, 12.412089], [7.143914, 1.607458, 11.525735], [1.760949, 3.260408, 10.68245], [5.35994, 0.841917, 9.961521], [7.147838, 2.451679, 9.126202], [1.779907, 4.065267, 8.312962], [5.354769, 1.642315, 7.595638], [7.151439, 3.291326, 6.745333], [7.151162, 0.861807, 5.851927], [5.359637, 2.447023, 5.349281], [1.715961, 5.026561, 14.158723], [3.558262, 6.486773, 15.303846], [1.762094, 8.054563, 15.885012], [1.751098, 5.661584, 16.770956], [3.556211, 7.277194, 17.592999], [5.373829, 4.01331, 0.097747], [7.159258, 5.594053, 0.840389], [1.795673, 7.243626, 1.665946], [1.794563, 4.812345, 2.576792], [7.160514, 6.402334, 3.085495], [7.154824, 3.963731, 4.214157], [3.567628, 6.471127, 12.999567], [1.7695, 8.032594, 12.420947], [1.764129, 5.641745, 11.530908], [3.569272, 7.250836, 10.708726], [7.146551, 4.851717, 9.937147], [1.780463, 6.458996, 9.132039], [3.57104, 8.060319, 8.33449], [7.148947, 5.647058, 7.580303], [1.784395, 7.293583, 6.747671], [1.785744, 4.860881, 5.836497], [7.150509, 6.451062, 5.337104], [3.56179, 3.045949, 14.161715]]}, "relaxed_by_dft_angstrom": {"symbols": ["Cu", "Cu", "Cu", "Cu", "Cu", "Cu", "Cu", "Cu", "Cu", "Cu", "Cu", "Cu", "Cu", "Cu", "Cu", "Cu", "Cu", "Cu", "Cu", "Cu", "Cu", "Cu", "Cu", "Cu", "Cu", "Cu", "Cu", "Cu", "Cu", "Cu", "Cu", "Cu", "Cu", "Cu", "Cu", "Cu", "Cu", "Cu", "Cu", "Cu", "Cu", "Cu", "Cu", "Cu", "Cu", "Cu", "Cu", "Cu", "Cu", "Cu", "Cu", "Cu", "Cu", "Cu", "Cu", "Cu", "Cu", "Cu", "Cu", "Cu", "Cu", "Cu", "Cu", "Cu", "Cu", "Cu", "Cu", "Cu", "Cu", "Cu", "Cu", "Cu", "Cu", "Cu", "Cu", "Cu", "Cu", "Cu", "Cu", "Cu", "Cu", "Cu", "Cu", "Cu", "Cu", "Cu", "Cu", "Cu", "S"], "cell": [[7.1536, 0.0, 0.0], [0.0, 7.997968, 0.0], [1.758593, 0.866447, 18.300013]], "positions": [[3.562601, 0.695909, 14.149524], [5.459658, 2.45541, 15.335607], [3.556631, 4.139303, 16.095488], [3.556793, 1.616938, 16.779709], [5.363382, 3.282885, 17.626804], [7.16422, 0.000293, 0.068588], [1.797328, 1.599297, 0.830052], [3.59064, 3.248607, 1.697146], [3.577959, 0.814065, 2.544331], [1.795206, 2.40366, 3.089314], [1.788554, 7.975813, 4.205468], [5.451068, 2.431172, 12.966571], [3.569173, 4.119445, 12.226917], [3.568895, 1.597262, 11.512498], [5.37381, 3.254737, 10.678267], [1.780286, 0.840311, 9.95724], [3.570739, 2.462159, 9.14002], [5.364337, 4.062953, 8.306161], [1.789576, 1.644389, 7.591189], [3.570791, 3.294619, 6.748264], [3.573509, 0.862133, 5.857254], [1.787211, 2.446128, 5.339786], [5.413229, 5.038717, 14.155761], [7.135682, 6.501396, 15.295436], [5.35347, 8.053418, 15.90469], [5.363557, 5.656557, 16.770819], [7.133403, 7.273761, 17.603829], [1.797371, 4.021698, 0.123646], [3.588066, 5.594447, 0.841736], [5.371948, 7.245733, 1.670247], [5.371009, 4.817965, 2.568383], [3.583978, 6.408736, 3.0863], [3.5785, 3.974585, 4.216755], [7.144144, 6.479913, 13.003375], [5.362882, 8.032005, 12.404621], [5.372745, 5.637465, 11.530563], [7.145383, 7.246685, 10.69706], [3.570031, 4.858724, 9.912434], [5.361912, 6.454914, 9.129867], [7.148607, 8.061886, 8.327835], [3.571232, 5.650094, 7.575692], [5.361528, 7.295348, 6.745332], [5.362177, 4.865766, 5.847384], [3.572596, 6.454977, 5.33474], [7.139413, 0.857801, 14.151464], [1.656888, 2.457636, 15.332366], [7.135096, 4.117367, 15.921252], [7.135603, 1.619452, 16.786061], [1.749012, 3.282691, 17.625758], [3.584008, 0.000573, 0.067317], [5.372036, 1.585218, 0.852133], [7.154485, 3.247948, 1.695316], [7.163944, 0.81418, 2.544597], [5.37141, 2.397137, 3.100026], [5.367545, 7.976289, 4.204683], [1.68335, 2.426735, 12.964066], [7.145345, 4.088551, 12.405711], [7.143935, 1.604431, 11.520733], [1.765244, 3.253555, 10.678281], [5.35896, 0.839398, 9.95665], [7.14725, 2.449741, 9.121544], [1.778059, 4.063646, 8.309466], [5.354209, 1.642252, 7.591982], [7.151365, 3.292205, 6.742198], [7.151293, 0.864738, 5.861495], [5.359734, 2.450253, 5.347123], [1.714046, 5.039083, 14.160422], [3.558967, 6.487757, 15.305012], [1.763795, 8.054425, 15.903778], [1.751701, 5.657969, 16.772635], [3.556328, 7.274475, 17.595566], [5.37354, 4.008833, 0.10208], [7.158062, 5.594676, 0.842459], [1.795937, 7.244585, 1.669323], [1.794857, 4.81919, 2.566697], [7.158779, 6.408443, 3.087134], [7.154577, 3.972203, 4.215471], [3.567545, 6.472088, 12.99896], [1.771724, 8.030487, 12.402514], [1.764268, 5.637049, 11.531413], [3.570125, 7.246597, 10.705701], [7.146701, 4.845499, 9.935879], [1.779715, 6.45643, 9.131878], [3.570911, 8.059503, 8.332329], [7.149539, 5.648954, 7.578517], [1.784365, 7.295505, 6.746798], [1.785755, 4.862658, 5.847166], [7.151213, 6.455046, 5.335733], [3.562, 3.025483, 14.163621]]}}, {"cell": "Σ5(210) tilt boundary with one S", "site": "in place of one Cu, with the grains slid, 8 neighbours at 2.24–2.55 Å and the next at 3.09", "energy_from_the_grain_eV": -0.778, "k_mesh": [5, 4, 2], "energy_eV": -577815.949505143, "stress_GPa": [[0.7344, -0.0222, -0.0692], [-0.0222, 1.2861, -1.5199], [-0.0692, -1.5199, 0.5611]], "total_site_moment_bohr_magnetons": 0.0, "start_made_by": "relaxation in the learned potential PET-OMat", "start_angstrom": {"symbols": ["Cu", "Cu", "Cu", "Cu", "Cu", "Cu", "Cu", "Cu", "Cu", "Cu", "Cu", "Cu", "Cu", "Cu", "Cu", "Cu", "Cu", "Cu", "Cu", "Cu", "Cu", "Cu", "Cu", "Cu", "Cu", "Cu", "Cu", "Cu", "Cu", "Cu", "Cu", "Cu", "Cu", "Cu", "Cu", "Cu", "Cu", "Cu", "Cu", "Cu", "Cu", "Cu", "Cu", "Cu", "Cu", "Cu", "Cu", "Cu", "Cu", "Cu", "Cu", "Cu", "Cu", "Cu", "Cu", "Cu", "Cu", "Cu", "S", "Cu", "Cu", "Cu", "Cu", "Cu", "Cu", "Cu", "Cu", "Cu", "Cu", "Cu", "Cu", "Cu", "Cu", "Cu", "Cu", "Cu", "Cu", "Cu", "Cu", "Cu", "Cu", "Cu", "Cu", "Cu", "Cu", "Cu", "Cu", "Cu"], "cell": [[7.1536, 0.0, 0.0], [0.0, 7.997968, 0.0], [1.758593, 0.866447, 18.300013]], "positions": [[3.523383, 1.477703, 14.237969], [5.347521, 3.0726, 15.117325], [3.549544, 4.626895, 15.857907], [3.544552, 2.196109, 16.662541], [5.344643, 3.781805, 17.489157], [7.163617, 0.480334, 0.022465], [1.793436, 2.028596, 0.742059], [3.584516, 3.659974, 1.601774], [3.574305, 1.166604, 2.680998], [1.793445, 2.760911, 2.979361], [1.792403, 7.77999, 4.22126], [5.350802, 2.3803, 12.850408], [3.544819, 3.940659, 13.335034], [3.728151, 0.866621, 11.755697], [5.359896, 2.717169, 10.577797], [1.780988, 0.382954, 10.119188], [3.537176, 1.94673, 9.131492], [5.360793, 3.592404, 8.279638], [1.785324, 1.194001, 7.492161], [3.577734, 2.853019, 6.681964], [3.583167, 0.463315, 5.840462], [1.786388, 2.057768, 5.182224], [5.349434, 5.445992, 14.264757], [7.139584, 7.07879, 15.112727], [5.347076, 8.6456, 15.88196], [5.346634, 6.189638, 16.67024], [7.133487, 7.786727, 17.496771], [1.795748, 4.478229, 0.018486], [3.587007, 6.025911, 0.740482], [5.372798, 7.668381, 1.609332], [5.372585, 5.160514, 2.666167], [3.584617, 6.749452, 2.975386], [3.587658, 3.787635, 4.214242], [7.108411, 6.361579, 12.818133], [5.350024, 7.928312, 13.458064], [5.355541, 4.99546, 11.669993], [7.138601, 6.727955, 10.546265], [3.577951, 4.361169, 9.958652], [5.359947, 5.925849, 9.093518], [7.161772, 7.61864, 8.27261], [3.57918, 5.221477, 7.501118], [5.362669, 6.862983, 6.691152], [5.364427, 4.46179, 5.845917], [3.587518, 6.058938, 5.180177], [7.175814, 1.477336, 14.237534], [1.772057, 3.070917, 15.015371], [7.145565, 4.626244, 15.857969], [7.148782, 2.196076, 16.659847], [1.770081, 3.778719, 17.463619], [3.585388, 0.486249, 0.027048], [5.378541, 2.029191, 0.73462], [7.159762, 3.656494, 1.595511], [7.167357, 1.166875, 2.683636], [5.370424, 2.742435, 2.973931], [5.367241, 7.790335, 4.216764], [1.774175, 2.320413, 12.6289], [7.156262, 3.941048, 13.336973], [6.979207, 0.865078, 11.757675], [1.781254, 2.895847, 10.469546], [5.35893, 0.345989, 9.910191], [7.182808, 1.946763, 9.130156], [1.785441, 3.639449, 8.205879], [5.36199, 1.225397, 7.530186], [7.147783, 2.853494, 6.681867], [7.145738, 0.462947, 5.839934], [5.363642, 2.06072, 5.187212], [1.772632, 5.486399, 14.247503], [3.55618, 7.078745, 15.112039], [1.770971, 8.625373, 15.862812], [1.769826, 6.194079, 16.669897], [3.558067, 7.785833, 17.496066], [5.376482, 4.477821, 0.016147], [7.161639, 6.025466, 0.743141], [1.794756, 7.661095, 1.608514], [1.792897, 5.168665, 2.669244], [7.156528, 6.751057, 2.977708], [7.1485, 3.788391, 4.212427], [3.59327, 6.360394, 12.817741], [1.774278, 7.922451, 13.28589], [1.776492, 5.10445, 11.679887], [3.580345, 6.7284, 10.54623], [7.139095, 4.361888, 9.95674], [1.783764, 6.014417, 9.071013], [3.56093, 7.618755, 8.272574], [7.14503, 5.221477, 7.501855], [1.786137, 6.851088, 6.662029], [1.787591, 4.463475, 5.82189], [7.139298, 6.058466, 5.18116]]}, "relaxed_by_dft_angstrom": {"symbols": ["Cu", "Cu", "Cu", "Cu", "Cu", "Cu", "Cu", "Cu", "Cu", "Cu", "Cu", "Cu", "Cu", "Cu", "Cu", "Cu", "Cu", "Cu", "Cu", "Cu", "Cu", "Cu", "Cu", "Cu", "Cu", "Cu", "Cu", "Cu", "Cu", "Cu", "Cu", "Cu", "Cu", "Cu", "Cu", "Cu", "Cu", "Cu", "Cu", "Cu", "Cu", "Cu", "Cu", "Cu", "Cu", "Cu", "Cu", "Cu", "Cu", "Cu", "Cu", "Cu", "Cu", "Cu", "Cu", "Cu", "Cu", "Cu", "S", "Cu", "Cu", "Cu", "Cu", "Cu", "Cu", "Cu", "Cu", "Cu", "Cu", "Cu", "Cu", "Cu", "Cu", "Cu", "Cu", "Cu", "Cu", "Cu", "Cu", "Cu", "Cu", "Cu", "Cu", "Cu", "Cu", "Cu", "Cu", "Cu"], "cell": [[7.1536, 0.0, 0.0], [0.0, 7.997968, 0.0], [1.758593, 0.866447, 18.300013]], "positions": [[3.527853, 1.476386, 14.246976], [5.347743, 3.071294, 15.116577], [3.550979, 4.626901, 15.863947], [3.546161, 2.201418, 16.665643], [5.343119, 3.782881, 17.49146], [7.16439, 0.486818, 0.019503], [1.793866, 2.032033, 0.748769], [3.582963, 3.659026, 1.598727], [3.575621, 1.172535, 2.647406], [1.792793, 2.763403, 2.986735], [1.789846, 7.78826, 4.225011], [5.350721, 2.379735, 12.850551], [3.546363, 3.940622, 13.358844], [3.731805, 0.848904, 11.765184], [5.359481, 2.713127, 10.579138], [1.781718, 0.379185, 10.091071], [3.54552, 1.947968, 9.118464], [5.361287, 3.590201, 8.279805], [1.785034, 1.189577, 7.487364], [3.576853, 2.853028, 6.675579], [3.584546, 0.463847, 5.843244], [1.787166, 2.062354, 5.185328], [5.349862, 5.446206, 14.268506], [7.141168, 7.076666, 15.113791], [5.346167, 8.645916, 15.886652], [5.346995, 6.194045, 16.67202], [7.13218, 7.788899, 17.49861], [1.795365, 4.483038, 0.013951], [3.586777, 6.029309, 0.745231], [5.373756, 7.671634, 1.608702], [5.367578, 5.166845, 2.61641], [3.584556, 6.75405, 2.983476], [3.590169, 3.799124, 4.210722], [7.106466, 6.357119, 12.816409], [5.351424, 7.926082, 13.466901], [5.353143, 4.988288, 11.670459], [7.147221, 6.726371, 10.545919], [3.575703, 4.360528, 9.95064], [5.360141, 5.92679, 9.101268], [7.161895, 7.615491, 8.270793], [3.57946, 5.218522, 7.502789], [5.362013, 6.858218, 6.695659], [5.365037, 4.459526, 5.848108], [3.590966, 6.065268, 5.185867], [7.171753, 1.475902, 14.246052], [1.772077, 3.069697, 15.021456], [7.144523, 4.625133, 15.862245], [7.147091, 2.200441, 16.663108], [1.771284, 3.778879, 17.466765], [3.58382, 0.490597, 0.024968], [5.377216, 2.034398, 0.738189], [7.161386, 3.65692, 1.592371], [7.166928, 1.169378, 2.652772], [5.371296, 2.745496, 2.977383], [5.369121, 7.793962, 4.219303], [1.775529, 2.310894, 12.652101], [7.155373, 3.940719, 13.353964], [6.975537, 0.8496, 11.765217], [1.781563, 2.866459, 10.478165], [5.358562, 0.344158, 9.912533], [7.175374, 1.948258, 9.117914], [1.783965, 3.63534, 8.195883], [5.362106, 1.2258, 7.528834], [7.14831, 2.852442, 6.675513], [7.144017, 0.464175, 5.845329], [5.362818, 2.063317, 5.185813], [1.772813, 5.483827, 14.251308], [3.555237, 7.07666, 15.112235], [1.771982, 8.626757, 15.872289], [1.769565, 6.195962, 16.669972], [3.558814, 7.787022, 17.498143], [5.376816, 4.481135, 0.009231], [7.161099, 6.031317, 0.743935], [1.793301, 7.661615, 1.609743], [1.797726, 5.17374, 2.629669], [7.156376, 6.746588, 2.984876], [7.145653, 3.798798, 4.209336], [3.596033, 6.35775, 12.814791], [1.773484, 7.915561, 13.311914], [1.778798, 5.113882, 11.68377], [3.572382, 6.726233, 10.544087], [7.141297, 4.361037, 9.954539], [1.783976, 6.012799, 9.068202], [3.560617, 7.616047, 8.269202], [7.144311, 5.21847, 7.505125], [1.78622, 6.847476, 6.659086], [1.78689, 4.466186, 5.81736], [7.135313, 6.065418, 5.189008]]}}, {"cell": "clean Σ9(221) tilt boundary", "dft_version": "0.2.0", "k_mesh": [4, 4, 2], "energy_eV": -636592.3994712739, "stress_GPa": [[0.9708, -0.0, -0.0], [-0.0, -0.3315, -0.0619], [-0.0, -0.0619, -0.0917]], "total_site_moment_bohr_magnetons": 0.0, "start_made_by": "relaxation in the learned potential PET-OMat", "start_angstrom": {"symbols": ["Cu", "Cu", "Cu", "Cu", "Cu", "Cu", "Cu", "Cu", "Cu", "Cu", "Cu", "Cu", "Cu", "Cu", "Cu", "Cu", "Cu", "Cu", "Cu", "Cu", "Cu", "Cu", "Cu", "Cu", "Cu", "Cu", "Cu", "Cu", "Cu", "Cu", "Cu", "Cu", "Cu", "Cu", "Cu", "Cu", "Cu", "Cu", "Cu", "Cu", "Cu", "Cu", "Cu", "Cu", "Cu", "Cu", "Cu", "Cu", "Cu", "Cu", "Cu", "Cu", "Cu", "Cu", "Cu", "Cu", "Cu", "Cu", "Cu", "Cu", "Cu", "Cu", "Cu", "Cu", "Cu", "Cu", "Cu", "Cu", "Cu", "Cu", "Cu", "Cu", "Cu", "Cu", "Cu", "Cu", "Cu", "Cu", "Cu", "Cu", "Cu", "Cu", "Cu", "Cu", "Cu", "Cu", "Cu", "Cu", "Cu", "Cu", "Cu", "Cu", "Cu", "Cu", "Cu", "Cu"], "cell": [[7.587539, -0.0, -0.0], [-0.0, 7.587539, -0.0], [-0.0, 2.402721, 19.598203]], "positions": [[5.68812, 9.375625, 15.15162], [6.95271, 3.921961, 15.783178], [5.68812, 6.052104, 16.300645], [6.95271, 8.132839, 16.919518], [5.68812, 2.650113, 17.546011], [6.95271, 4.77967, 18.116128], [5.68812, 6.873918, 18.711357], [6.95271, 8.972831, 19.317715], [0.629761, 1.107482, 0.306869], [1.894351, 3.206395, 0.913228], [0.629761, 5.300643, 1.508456], [1.894351, 7.430201, 2.078573], [0.629761, 1.947474, 2.705067], [1.894351, 4.02821, 3.323939], [0.629761, 6.158352, 3.841406], [1.894351, 0.704688, 4.472964], [6.95271, 7.332763, 14.467547], [6.95271, 3.095107, 13.490438], [5.68812, 5.159107, 13.942937], [0.629761, 6.926762, 12.363475], [6.95271, 8.973816, 11.868933], [0.629761, 3.618457, 11.425226], [6.95271, 5.651525, 10.679329], [0.629761, 7.741264, 10.023437], [6.95271, 2.33905, 9.601147], [0.629761, 4.428788, 8.945255], [6.95271, 6.461857, 8.199358], [0.629761, 1.106497, 7.755652], [6.95271, 3.153552, 7.26111], [1.894351, 4.921206, 5.681647], [0.629761, 6.985206, 6.134146], [0.629761, 2.74755, 5.157038], [0.629761, 9.375625, 15.15162], [1.894351, 3.921961, 15.783178], [0.629761, 6.052104, 16.300645], [1.894351, 8.132839, 16.919518], [0.629761, 2.650113, 17.546011], [1.894351, 4.77967, 18.116128], [0.629761, 6.873918, 18.711357], [1.894351, 8.972831, 19.317715], [3.15894, 1.107482, 0.306869], [4.42353, 3.206395, 0.913228], [3.15894, 5.300643, 1.508456], [4.42353, 7.430201, 2.078573], [3.15894, 1.947474, 2.705067], [4.42353, 4.02821, 3.323939], [3.15894, 6.158352, 3.841406], [4.42353, 0.704688, 4.472964], [1.894351, 7.332763, 14.467547], [1.894351, 3.095107, 13.490438], [0.629761, 5.159107, 13.942937], [3.15894, 6.926762, 12.363475], [1.894351, 8.973816, 11.868933], [3.15894, 3.618457, 11.425226], [1.894351, 5.651525, 10.679329], [3.15894, 7.741264, 10.023437], [1.894351, 2.33905, 9.601147], [3.15894, 4.428788, 8.945255], [1.894351, 6.461857, 8.199358], [3.15894, 1.106497, 7.755652], [1.894351, 3.153552, 7.26111], [4.42353, 4.921206, 5.681647], [3.15894, 6.985206, 6.134146], [3.15894, 2.74755, 5.157038], [3.15894, 9.375625, 15.15162], [4.42353, 3.921961, 15.783178], [3.15894, 6.052104, 16.300645], [4.42353, 8.132839, 16.919518], [3.15894, 2.650113, 17.546011], [4.42353, 4.77967, 18.116128], [3.15894, 6.873918, 18.711357], [4.42353, 8.972831, 19.317715], [5.68812, 1.107482, 0.306869], [6.95271, 3.206395, 0.913228], [5.68812, 5.300643, 1.508456], [6.95271, 7.430201, 2.078573], [5.68812, 1.947474, 2.705067], [6.95271, 4.02821, 3.323939], [5.68812, 6.158352, 3.841406], [6.95271, 0.704688, 4.472964], [4.42353, 7.332763, 14.467547], [4.42353, 3.095107, 13.490438], [3.15894, 5.159107, 13.942937], [5.68812, 6.926762, 12.363475], [4.42353, 8.973816, 11.868933], [5.68812, 3.618457, 11.425226], [4.42353, 5.651525, 10.679329], [5.68812, 7.741264, 10.023437], [4.42353, 2.33905, 9.601147], [5.68812, 4.428788, 8.945255], [4.42353, 6.461857, 8.199358], [5.68812, 1.106497, 7.755652], [4.42353, 3.153552, 7.26111], [6.95271, 4.921206, 5.681647], [5.68812, 6.985206, 6.134146], [5.68812, 2.74755, 5.157038]]}, "relaxed_by_dft_angstrom": {"symbols": ["Cu", "Cu", "Cu", "Cu", "Cu", "Cu", "Cu", "Cu", "Cu", "Cu", "Cu", "Cu", "Cu", "Cu", "Cu", "Cu", "Cu", "Cu", "Cu", "Cu", "Cu", "Cu", "Cu", "Cu", "Cu", "Cu", "Cu", "Cu", "Cu", "Cu", "Cu", "Cu", "Cu", "Cu", "Cu", "Cu", "Cu", "Cu", "Cu", "Cu", "Cu", "Cu", "Cu", "Cu", "Cu", "Cu", "Cu", "Cu", "Cu", "Cu", "Cu", "Cu", "Cu", "Cu", "Cu", "Cu", "Cu", "Cu", "Cu", "Cu", "Cu", "Cu", "Cu", "Cu", "Cu", "Cu", "Cu", "Cu", "Cu", "Cu", "Cu", "Cu", "Cu", "Cu", "Cu", "Cu", "Cu", "Cu", "Cu", "Cu", "Cu", "Cu", "Cu", "Cu", "Cu", "Cu", "Cu", "Cu", "Cu", "Cu", "Cu", "Cu", "Cu", "Cu", "Cu", "Cu"], "cell": [[7.587539, 0.0, 0.0], [0.0, 7.587539, 0.0], [0.0, 2.402721, 19.598203]], "positions": [[5.68812, 9.375625, 15.15162], [6.95271, 3.921961, 15.783178], [5.68812, 6.052104, 16.300645], [6.95271, 8.132839, 16.919518], [5.68812, 2.650113, 17.546011], [6.95271, 4.77967, 18.116128], [5.68812, 6.873918, 18.711357], [6.95271, 8.972831, 19.317715], [0.629761, 1.107482, 0.306869], [1.894351, 3.206395, 0.913228], [0.629761, 5.300643, 1.508456], [1.894351, 7.430201, 2.078573], [0.629761, 1.947474, 2.705067], [1.894351, 4.02821, 3.323939], [0.629761, 6.158352, 3.841406], [1.894351, 0.704688, 4.472964], [6.95271, 7.332763, 14.467547], [6.95271, 3.095107, 13.490438], [5.68812, 5.159107, 13.942937], [0.629761, 6.926762, 12.363475], [6.95271, 8.973816, 11.868933], [0.629761, 3.618457, 11.425226], [6.95271, 5.651525, 10.679329], [0.629761, 7.741264, 10.023437], [6.95271, 2.33905, 9.601147], [0.629761, 4.428788, 8.945255], [6.95271, 6.461857, 8.199358], [0.629761, 1.106497, 7.755652], [6.95271, 3.153552, 7.26111], [1.894351, 4.921206, 5.681647], [0.629761, 6.985206, 6.134146], [0.629761, 2.74755, 5.157038], [0.629761, 9.375625, 15.15162], [1.894351, 3.921961, 15.783178], [0.629761, 6.052104, 16.300645], [1.894351, 8.132839, 16.919518], [0.629761, 2.650113, 17.546011], [1.894351, 4.77967, 18.116128], [0.629761, 6.873918, 18.711357], [1.894351, 8.972831, 19.317715], [3.15894, 1.107482, 0.306869], [4.42353, 3.206395, 0.913228], [3.15894, 5.300643, 1.508456], [4.42353, 7.430201, 2.078573], [3.15894, 1.947474, 2.705067], [4.42353, 4.02821, 3.323939], [3.15894, 6.158352, 3.841406], [4.42353, 0.704688, 4.472964], [1.894351, 7.332763, 14.467547], [1.894351, 3.095107, 13.490438], [0.629761, 5.159107, 13.942937], [3.15894, 6.926762, 12.363475], [1.894351, 8.973816, 11.868933], [3.15894, 3.618457, 11.425226], [1.894351, 5.651525, 10.679329], [3.15894, 7.741264, 10.023437], [1.894351, 2.33905, 9.601147], [3.15894, 4.428788, 8.945255], [1.894351, 6.461857, 8.199358], [3.15894, 1.106497, 7.755652], [1.894351, 3.153552, 7.26111], [4.42353, 4.921206, 5.681647], [3.15894, 6.985206, 6.134146], [3.15894, 2.74755, 5.157038], [3.15894, 9.375625, 15.15162], [4.42353, 3.921961, 15.783178], [3.15894, 6.052104, 16.300645], [4.42353, 8.132839, 16.919518], [3.15894, 2.650113, 17.546011], [4.42353, 4.77967, 18.116128], [3.15894, 6.873918, 18.711357], [4.42353, 8.972831, 19.317715], [5.68812, 1.107482, 0.306869], [6.95271, 3.206395, 0.913228], [5.68812, 5.300643, 1.508456], [6.95271, 7.430201, 2.078573], [5.68812, 1.947474, 2.705067], [6.95271, 4.02821, 3.323939], [5.68812, 6.158352, 3.841406], [6.95271, 0.704688, 4.472964], [4.42353, 7.332763, 14.467547], [4.42353, 3.095107, 13.490438], [3.15894, 5.159107, 13.942937], [5.68812, 6.926762, 12.363475], [4.42353, 8.973816, 11.868933], [5.68812, 3.618457, 11.425226], [4.42353, 5.651525, 10.679329], [5.68812, 7.741264, 10.023437], [4.42353, 2.33905, 9.601147], [5.68812, 4.428788, 8.945255], [4.42353, 6.461857, 8.199358], [5.68812, 1.106497, 7.755652], [4.42353, 3.153552, 7.26111], [6.95271, 4.921206, 5.681647], [5.68812, 6.985206, 6.134146], [5.68812, 2.74755, 5.157038]]}}, {"cell": "Σ9(221) tilt boundary with one S", "site": "in place of one Cu, 0.1 Å from site 2, with like sites only 2.53 Å apart, 10 neighbours at 2.36–2.58 Å and the next at 3.53", "energy_from_the_grain_eV": -0.741, "k_mesh": [4, 4, 2], "energy_eV": -630867.0839792375, "stress_GPa": [[0.4173, -0.0, -0.0], [-0.0, -0.5857, -0.1293], [-0.0, -0.1293, -0.556]], "total_site_moment_bohr_magnetons": 0.0, "start_made_by": "relaxation in the learned potential PET-OMat", "start_angstrom": {"symbols": ["Cu", "Cu", "Cu", "Cu", "Cu", "Cu", "Cu", "Cu", "Cu", "Cu", "Cu", "Cu", "Cu", "Cu", "Cu", "Cu", "Cu", "Cu", "Cu", "Cu", "Cu", "Cu", "Cu", "Cu", "Cu", "Cu", "Cu", "Cu", "Cu", "Cu", "Cu", "Cu", "Cu", "Cu", "Cu", "Cu", "Cu", "Cu", "Cu", "Cu", "Cu", "Cu", "Cu", "Cu", "Cu", "Cu", "Cu", "Cu", "Cu", "Cu", "Cu", "Cu", "Cu", "Cu", "Cu", "Cu", "Cu", "Cu", "Cu", "Cu", "S", "Cu", "Cu", "Cu", "Cu", "Cu", "Cu", "Cu", "Cu", "Cu", "Cu", "Cu", "Cu", "Cu", "Cu", "Cu", "Cu", "Cu", "Cu", "Cu", "Cu", "Cu", "Cu", "Cu", "Cu", "Cu", "Cu", "Cu", "Cu", "Cu", "Cu", "Cu", "Cu", "Cu", "Cu", "Cu"], "cell": [[7.587539, 0.0, 0.0], [0.0, 7.587539, 0.0], [0.0, 2.402721, 19.598203]], "positions": [[5.689064, 9.379299, 15.160454], [6.954057, 3.924531, 15.795319], [5.689064, 6.057932, 16.304966], [6.953798, 8.135023, 16.922894], [5.689064, 2.651387, 17.552493], [6.95346, 4.782298, 18.121813], [5.689064, 6.876074, 18.71334], [6.953071, 8.971995, 19.321615], [0.631233, 1.109206, 0.31341], [1.895295, 3.20832, 0.91501], [0.631914, 5.300281, 1.511802], [1.895295, 7.422044, 2.077915], [0.63068, 1.950659, 2.705733], [1.895295, 4.028159, 3.330455], [0.637982, 6.142364, 3.859323], [1.895295, 0.691158, 4.44694], [6.951208, 7.339555, 14.460648], [6.956334, 3.099617, 13.505401], [5.689064, 5.159087, 13.960842], [0.629273, 6.907761, 12.360829], [6.94865, 8.967943, 11.900693], [0.629975, 3.633825, 11.441403], [6.962983, 5.649719, 10.650661], [0.624622, 7.766236, 10.043814], [6.941052, 2.364677, 9.636987], [0.637934, 4.437781, 8.912929], [6.960158, 6.490671, 8.202586], [0.617108, 1.131987, 7.771743], [6.910925, 3.161336, 7.252674], [1.895295, 4.899225, 5.739527], [0.636694, 6.993039, 6.142124], [0.614605, 2.744122, 5.139575], [0.631183, 9.377197, 15.160165], [1.895295, 3.925113, 15.795351], [0.630358, 6.058114, 16.302203], [1.895295, 8.134553, 16.92314], [0.630574, 2.652058, 17.554456], [1.895295, 4.783264, 18.121018], [0.630841, 6.876065, 18.713973], [1.895295, 8.972232, 19.319096], [3.159356, 1.109206, 0.31341], [4.424095, 3.208113, 0.912339], [3.158676, 5.300281, 1.511802], [4.418909, 7.424827, 2.081577], [3.159909, 1.950659, 2.705733], [4.423092, 4.030683, 3.322185], [3.152608, 6.142364, 3.859323], [4.4207, 0.701702, 4.465265], [1.895295, 7.340033, 14.462262], [1.895295, 3.102601, 13.50475], [0.630797, 5.161138, 13.955256], [3.161316, 6.907761, 12.360829], [1.895295, 8.965413, 11.906905], [3.160614, 3.633825, 11.441403], [1.895295, 5.65456, 10.662044], [3.165967, 7.766236, 10.043814], [1.895295, 2.346952, 9.665994], [3.152655, 4.437781, 8.912929], [1.895295, 6.533369, 8.230835], [3.173481, 1.131987, 7.771743], [1.895295, 3.082104, 7.225244], [4.445646, 4.94355, 5.672088], [3.153896, 6.993039, 6.142124], [3.175984, 2.744122, 5.139575], [3.159406, 9.377197, 15.160165], [4.424071, 3.924531, 15.795319], [3.160231, 6.058114, 16.302203], [4.42433, 8.135023, 16.922894], [3.160016, 2.652058, 17.554456], [4.424669, 4.782298, 18.121813], [3.159748, 6.876065, 18.713973], [4.425057, 8.971995, 19.321615], [5.689064, 1.104061, 0.311399], [6.954033, 3.208113, 0.912339], [5.689064, 5.297548, 1.511701], [6.959219, 7.424827, 2.081577], [5.689064, 1.944727, 2.693774], [6.955037, 4.030683, 3.322185], [5.689064, 6.171644, 3.835913], [6.957428, 0.701702, 4.465265], [4.426921, 7.339555, 14.460648], [4.421795, 3.099617, 13.505401], [3.159793, 5.161138, 13.955256], [5.689064, 6.892831, 12.352554], [4.429478, 8.967943, 11.900693], [5.689064, 3.646443, 11.456781], [4.415146, 5.649719, 10.650661], [5.689064, 7.749797, 10.047284], [4.437076, 2.364677, 9.636987], [5.689064, 4.454866, 8.927929], [4.417971, 6.490671, 8.202586], [5.689064, 1.109064, 7.794437], [4.467204, 3.161336, 7.252674], [6.932482, 4.94355, 5.672088], [5.689064, 7.017797, 6.137904], [5.689064, 2.751292, 5.133602]]}, "relaxed_by_dft_angstrom": {"symbols": ["Cu", "Cu", "Cu", "Cu", "Cu", "Cu", "Cu", "Cu", "Cu", "Cu", "Cu", "Cu", "Cu", "Cu", "Cu", "Cu", "Cu", "Cu", "Cu", "Cu", "Cu", "Cu", "Cu", "Cu", "Cu", "Cu", "Cu", "Cu", "Cu", "Cu", "Cu", "Cu", "Cu", "Cu", "Cu", "Cu", "Cu", "Cu", "Cu", "Cu", "Cu", "Cu", "Cu", "Cu", "Cu", "Cu", "Cu", "Cu", "Cu", "Cu", "Cu", "Cu", "Cu", "Cu", "Cu", "Cu", "Cu", "Cu", "Cu", "Cu", "S", "Cu", "Cu", "Cu", "Cu", "Cu", "Cu", "Cu", "Cu", "Cu", "Cu", "Cu", "Cu", "Cu", "Cu", "Cu", "Cu", "Cu", "Cu", "Cu", "Cu", "Cu", "Cu", "Cu", "Cu", "Cu", "Cu", "Cu", "Cu", "Cu", "Cu", "Cu", "Cu", "Cu", "Cu", "Cu"], "cell": [[7.587539, 0.0, 0.0], [0.0, 7.587539, 0.0], [0.0, 2.402721, 19.598203]], "positions": [[5.689064, 9.382019, 15.162718], [6.951506, 3.924946, 15.793564], [5.689064, 6.056298, 16.30529], [6.954759, 8.13851, 16.92368], [5.689064, 2.650448, 17.55141], [6.952295, 4.78196, 18.122961], [5.689064, 6.877287, 18.707647], [6.952958, 8.971948, 19.324136], [0.632279, 1.107245, 0.312268], [1.895295, 3.207167, 0.917336], [0.634549, 5.2998, 1.507182], [1.895295, 7.42145, 2.079297], [0.631232, 1.947074, 2.705099], [1.895295, 4.028032, 3.328324], [0.638967, 6.142995, 3.857667], [1.895295, 0.689737, 4.451385], [6.949956, 7.336771, 14.472421], [6.957763, 3.103006, 13.503019], [5.689064, 5.161978, 13.962488], [0.627225, 6.910501, 12.368595], [6.949244, 8.974296, 11.891279], [0.629357, 3.631882, 11.433129], [6.961818, 5.651146, 10.654577], [0.624246, 7.767887, 10.049516], [6.938165, 2.362156, 9.633174], [0.637936, 4.437674, 8.921005], [6.960882, 6.491728, 8.214356], [0.614459, 1.124098, 7.777214], [6.907799, 3.161603, 7.247968], [1.895295, 4.894031, 5.731758], [0.633366, 6.981618, 6.143898], [0.609323, 2.752621, 5.118975], [0.630562, 9.382391, 15.161573], [1.895295, 3.923388, 15.797461], [0.630024, 6.057834, 16.306584], [1.895295, 8.138569, 16.921976], [0.629012, 2.65314, 17.552669], [1.895295, 4.78584, 18.123588], [0.631763, 6.877148, 18.712417], [1.895295, 8.974994, 19.315515], [3.158311, 1.107245, 0.312268], [4.423695, 3.206177, 0.90941], [3.15604, 5.2998, 1.507182], [4.419217, 7.425004, 2.082529], [3.159357, 1.947074, 2.705099], [4.423601, 4.033306, 3.312954], [3.151622, 6.142995, 3.857667], [4.41922, 0.696565, 4.467236], [1.895295, 7.339777, 14.471036], [1.895295, 3.110582, 13.502076], [0.630592, 5.16566, 13.969462], [3.163364, 6.910501, 12.368595], [1.895295, 8.966731, 11.909025], [3.161232, 3.631882, 11.433129], [1.895295, 5.659812, 10.663661], [3.166343, 7.767887, 10.049516], [1.895295, 2.343911, 9.673844], [3.152653, 4.437674, 8.921005], [1.895295, 6.533622, 8.23817], [3.17613, 1.124098, 7.777214], [1.895295, 3.075299, 7.237579], [4.447063, 4.939043, 5.65426], [3.157224, 6.981618, 6.143898], [3.181266, 2.752621, 5.118975], [3.160027, 9.382391, 15.161573], [4.426623, 3.924946, 15.793564], [3.160566, 6.057834, 16.306584], [4.423369, 8.13851, 16.92368], [3.161577, 2.65314, 17.552669], [4.425834, 4.78196, 18.122961], [3.158826, 6.877148, 18.712417], [4.42517, 8.971948, 19.324136], [5.689064, 1.103045, 0.310476], [6.954433, 3.206177, 0.90941], [5.689064, 5.293723, 1.50573], [6.958912, 7.425004, 2.082529], [5.689064, 1.942521, 2.694646], [6.954528, 4.033306, 3.312954], [5.689064, 6.175174, 3.830824], [6.958909, 0.696565, 4.467236], [4.428172, 7.336771, 14.472421], [4.420366, 3.103006, 13.503019], [3.159997, 5.16566, 13.969462], [5.689064, 6.903907, 12.355637], [4.428885, 8.974296, 11.891279], [5.689064, 3.64049, 11.447578], [4.41631, 5.651146, 10.654577], [5.689064, 7.751478, 10.048017], [4.439963, 2.362156, 9.633174], [5.689064, 4.452264, 8.932289], [4.417246, 6.491728, 8.214356], [5.689064, 1.107452, 7.796824], [4.470329, 3.161603, 7.247968], [6.931066, 4.939043, 5.65426], [5.689064, 7.007042, 6.143323], [5.689064, 2.755558, 5.122346]]}}, {"cell": "Σ9(221) tilt boundary with one S", "site": "interstitial, with like sites only 2.52 Å apart, 8 neighbours at 2.17–2.35 Å and the next at 3.19", "energy_from_the_grain_eV": -0.644, "k_mesh": [4, 4, 2], "energy_eV": -637498.0612206997, "stress_GPa": [[-0.6672, -0.0, -0.0], [-0.0, -2.0881, 0.1494], [-0.0, 0.1494, -3.1153]], "total_site_moment_bohr_magnetons": 0.0, "start_made_by": "relaxation in the learned potential PET-OMat", "start_angstrom": {"symbols": ["Cu", "Cu", "Cu", "Cu", "Cu", "Cu", "Cu", "Cu", "Cu", "Cu", "Cu", "Cu", "Cu", "Cu", "Cu", "Cu", "Cu", "Cu", "Cu", "Cu", "Cu", "Cu", "Cu", "Cu", "Cu", "Cu", "Cu", "Cu", "Cu", "Cu", "Cu", "Cu", "Cu", "Cu", "Cu", "Cu", "Cu", "Cu", "Cu", "Cu", "Cu", "Cu", "Cu", "Cu", "Cu", "Cu", "Cu", "Cu", "Cu", "Cu", "Cu", "Cu", "Cu", "Cu", "Cu", "Cu", "Cu", "Cu", "Cu", "Cu", "Cu", "Cu", "Cu", "Cu", "Cu", "Cu", "Cu", "Cu", "Cu", "Cu", "Cu", "Cu", "Cu", "Cu", "Cu", "Cu", "Cu", "Cu", "Cu", "Cu", "Cu", "Cu", "Cu", "Cu", "Cu", "Cu", "Cu", "Cu", "Cu", "Cu", "Cu", "Cu", "Cu", "Cu", "Cu", "Cu", "S"], "cell": [[7.587539, 0.0, 0.0], [0.0, 7.587539, 0.0], [0.0, 2.402721, 19.598203]], "positions": [[5.688152, 9.369902, 15.152331], [6.953184, 3.920991, 15.790892], [5.686384, 6.050933, 16.299754], [6.953184, 8.131975, 16.905881], [5.685968, 2.650644, 17.525923], [6.953184, 4.782831, 18.093286], [5.685442, 6.877484, 18.681231], [6.953184, 8.969073, 19.266247], [0.634649, 1.114732, 0.260281], [1.904338, 3.225297, 0.871036], [0.636653, 5.302615, 1.456957], [1.890747, 7.439723, 2.052127], [0.646269, 1.980271, 2.615358], [1.906058, 4.052663, 3.282868], [0.650065, 6.142304, 3.801537], [1.916742, 0.727792, 4.410754], [6.953184, 7.326461, 14.493882], [6.953184, 3.099395, 13.523793], [5.68714, 5.148077, 13.96682], [0.634599, 6.919004, 12.423204], [6.953184, 8.956637, 11.949529], [0.633513, 3.612698, 11.488384], [6.953184, 5.629031, 10.766868], [0.625009, 7.695325, 10.123809], [6.953184, 2.334319, 9.696639], [0.647696, 4.417532, 9.049553], [6.953184, 6.374933, 8.23315], [0.716607, 1.074371, 7.97343], [6.953184, 3.317708, 7.348027], [1.897332, 4.951416, 5.683288], [0.68497, 6.996083, 6.138611], [0.670823, 2.86697, 5.050088], [0.630677, 9.369902, 15.152331], [1.898523, 3.92388, 15.79019], [0.632445, 6.050933, 16.299754], [1.894739, 8.136793, 16.915409], [0.632861, 2.650644, 17.525923], [1.89936, 4.785551, 18.101878], [0.633387, 6.877484, 18.681231], [1.895211, 8.981162, 19.300043], [3.159414, 1.114323, 0.291664], [4.41449, 3.225297, 0.871036], [3.159414, 5.31999, 1.495661], [4.428082, 7.439723, 2.052127], [3.159414, 1.973797, 2.667614], [4.412771, 4.052663, 3.282868], [3.159414, 6.181657, 3.838605], [4.402087, 0.727792, 4.410754], [1.897804, 7.329831, 14.492097], [1.897553, 3.093029, 13.522219], [0.631689, 5.148077, 13.96682], [3.159414, 6.940001, 12.397711], [1.89518, 8.964766, 11.921862], [3.159414, 3.609509, 11.477793], [1.902505, 5.641452, 10.750435], [3.159414, 7.729221, 10.051698], [1.90553, 2.344099, 9.676298], [3.159414, 4.420014, 9.017874], [1.903596, 6.425914, 8.230335], [3.159414, 1.119486, 7.798213], [1.907063, 3.190919, 7.292138], [4.421497, 4.951416, 5.683288], [3.159414, 7.022017, 6.141327], [3.159414, 2.787448, 5.151082], [3.159414, 9.37162, 15.160719], [4.420306, 3.92388, 15.79019], [3.159414, 6.053534, 16.29903], [4.42409, 8.136793, 16.915409], [3.159414, 2.653061, 17.540883], [4.419469, 4.785551, 18.101878], [3.159414, 6.889754, 18.692428], [4.423618, 8.981162, 19.300043], [5.68418, 1.114732, 0.260281], [6.953184, 3.21772, 0.85452], [5.682176, 5.302615, 1.456957], [6.953184, 7.403515, 1.967298], [5.67256, 1.980271, 2.615358], [6.953184, 4.056908, 3.23983], [5.668764, 6.142304, 3.801537], [6.953184, 0.621187, 4.180002], [4.421024, 7.329831, 14.492097], [4.421276, 3.093029, 13.522219], [3.159414, 5.156823, 13.943778], [5.68423, 6.919004, 12.423204], [4.423649, 8.964766, 11.921862], [5.685316, 3.612698, 11.488384], [4.416324, 5.641452, 10.750435], [5.69382, 7.695325, 10.123809], [4.413298, 2.344099, 9.676298], [5.671132, 4.417532, 9.049553], [4.415233, 6.425914, 8.230335], [5.602222, 1.074371, 7.97343], [4.411766, 3.190919, 7.292138], [6.953184, 4.983002, 5.634191], [5.633859, 6.996083, 6.138611], [5.648006, 2.86697, 5.050088], [6.953184, 1.343425, 6.222547]]}, "relaxed_by_dft_angstrom": {"symbols": ["Cu", "Cu", "Cu", "Cu", "Cu", "Cu", "Cu", "Cu", "Cu", "Cu", "Cu", "Cu", "Cu", "Cu", "Cu", "Cu", "Cu", "Cu", "Cu", "Cu", "Cu", "Cu", "Cu", "Cu", "Cu", "Cu", "Cu", "Cu", "Cu", "Cu", "Cu", "Cu", "Cu", "Cu", "Cu", "Cu", "Cu", "Cu", "Cu", "Cu", "Cu", "Cu", "Cu", "Cu", "Cu", "Cu", "Cu", "Cu", "Cu", "Cu", "Cu", "Cu", "Cu", "Cu", "Cu", "Cu", "Cu", "Cu", "Cu", "Cu", "Cu", "Cu", "Cu", "Cu", "Cu", "Cu", "Cu", "Cu", "Cu", "Cu", "Cu", "Cu", "Cu", "Cu", "Cu", "Cu", "Cu", "Cu", "Cu", "Cu", "Cu", "Cu", "Cu", "Cu", "Cu", "Cu", "Cu", "Cu", "Cu", "Cu", "Cu", "Cu", "Cu", "Cu", "Cu", "Cu", "S"], "cell": [[7.587539, 0.0, 0.0], [0.0, 7.587539, 0.0], [0.0, 2.402721, 19.598203]], "positions": [[5.689934, 9.375925, 15.153537], [6.953184, 3.920581, 15.784807], [5.685139, 6.050287, 16.300522], [6.953184, 8.132049, 16.905296], [5.686091, 2.651421, 17.523537], [6.953184, 4.782525, 18.089658], [5.684875, 6.875654, 18.681209], [6.953184, 8.968368, 19.263441], [0.635163, 1.111665, 0.257548], [1.904797, 3.22219, 0.873706], [0.635449, 5.298955, 1.453933], [1.889035, 7.437049, 2.052991], [0.645627, 1.976733, 2.618351], [1.906942, 4.050036, 3.282064], [0.650696, 6.139187, 3.802833], [1.918097, 0.719409, 4.406692], [6.953184, 7.325537, 14.499783], [6.953184, 3.104211, 13.516015], [5.687273, 5.153417, 13.971005], [0.632223, 6.924823, 12.424226], [6.953184, 8.967035, 11.932883], [0.63367, 3.61397, 11.478984], [6.953184, 5.632142, 10.763135], [0.62494, 7.699599, 10.122483], [6.953184, 2.33894, 9.687155], [0.649385, 4.420555, 9.048664], [6.953184, 6.383665, 8.25187], [0.722018, 1.074714, 7.972541], [6.953184, 3.320785, 7.347714], [1.897819, 4.943801, 5.675506], [0.691109, 6.986156, 6.145893], [0.675339, 2.867028, 5.050435], [0.628894, 9.375925, 15.153537], [1.898086, 3.925503, 15.788368], [0.633689, 6.050287, 16.300522], [1.892531, 8.141694, 16.915773], [0.632738, 2.651421, 17.523537], [1.898946, 4.786332, 18.104307], [0.633954, 6.875654, 18.681209], [1.8961, 8.980295, 19.300712], [3.159414, 1.110949, 0.291698], [4.414032, 3.22219, 0.873706], [3.159414, 5.316787, 1.495233], [4.429794, 7.437049, 2.052991], [3.159414, 1.96579, 2.668823], [4.411887, 4.050036, 3.282064], [3.159414, 6.180446, 3.840019], [4.400732, 0.719409, 4.406692], [1.897646, 7.329403, 14.49935], [1.897473, 3.096707, 13.519523], [0.631555, 5.153417, 13.971005], [3.159414, 6.944565, 12.402459], [1.893927, 8.968586, 11.915944], [3.159414, 3.607838, 11.471552], [1.902707, 5.647372, 10.750272], [3.159414, 7.735824, 10.059849], [1.904784, 2.345331, 9.67296], [3.159414, 4.423608, 9.019683], [1.904071, 6.431456, 8.245352], [3.159414, 1.111273, 7.80635], [1.911881, 3.190115, 7.295642], [4.42101, 4.943801, 5.675506], [3.159414, 7.015038, 6.145612], [3.159414, 2.784616, 5.147658], [3.159414, 9.37489, 15.161074], [4.420743, 3.925503, 15.788368], [3.159414, 6.055484, 16.304462], [4.426298, 8.141694, 16.915773], [3.159414, 2.654417, 17.538366], [4.419883, 4.786332, 18.104307], [3.159414, 6.891019, 18.69042], [4.422728, 8.980295, 19.300712], [5.683666, 1.111665, 0.257548], [6.953184, 3.211567, 0.853357], [5.68338, 5.298955, 1.453933], [6.953184, 7.401042, 1.966007], [5.673202, 1.976733, 2.618351], [6.953184, 4.052931, 3.236773], [5.668132, 6.139187, 3.802833], [6.953184, 0.610339, 4.180333], [4.421183, 7.329403, 14.49935], [4.421356, 3.096707, 13.519523], [3.159414, 5.161691, 13.953486], [5.686606, 6.924823, 12.424226], [4.424902, 8.968586, 11.915944], [5.685159, 3.61397, 11.478984], [4.416122, 5.647372, 10.750272], [5.693889, 7.699599, 10.122483], [4.414044, 2.345331, 9.67296], [5.669444, 4.420555, 9.048664], [4.414757, 6.431456, 8.245352], [5.59681, 1.074714, 7.972541], [4.406948, 3.190115, 7.295642], [6.953184, 4.980454, 5.625543], [5.627719, 6.986156, 6.145893], [5.64349, 2.867028, 5.050435], [6.953184, 1.340692, 6.222921]]}}, {"cell": "Σ9(221) tilt boundary with one S", "site": "in place of one Cu, 0.2 Å from site 3, with like sites only 2.53 Å apart, 10 neighbours at 2.33–2.73 Å and the next at 3.32", "energy_from_the_grain_eV": -0.608, "k_mesh": [4, 4, 2], "energy_eV": -630866.9516068759, "stress_GPa": [[0.3542, -0.0, -0.0], [-0.0, -0.5874, 0.3444], [-0.0, 0.3444, -0.5633]], "total_site_moment_bohr_magnetons": 0.0, "start_made_by": "relaxation in the learned potential PET-OMat", "start_angstrom": {"symbols": ["Cu", "Cu", "Cu", "Cu", "Cu", "Cu", "Cu", "Cu", "Cu", "Cu", "Cu", "Cu", "Cu", "Cu", "Cu", "Cu", "Cu", "Cu", "Cu", "Cu", "Cu", "Cu", "Cu", "Cu", "Cu", "Cu", "Cu", "Cu", "Cu", "Cu", "Cu", "Cu", "Cu", "Cu", "Cu", "Cu", "Cu", "Cu", "Cu", "Cu", "Cu", "Cu", "Cu", "Cu", "Cu", "Cu", "Cu", "Cu", "Cu", "Cu", "Cu", "Cu", "Cu", "Cu", "Cu", "Cu", "Cu", "Cu", "Cu", "Cu", "Cu", "Cu", "Cu", "Cu", "Cu", "Cu", "Cu", "Cu", "Cu", "Cu", "Cu", "Cu", "Cu", "Cu", "Cu", "Cu", "Cu", "Cu", "Cu", "Cu", "Cu", "Cu", "Cu", "Cu", "S", "Cu", "Cu", "Cu", "Cu", "Cu", "Cu", "Cu", "Cu", "Cu", "Cu", "Cu"], "cell": [[7.587539, 0.0, 0.0], [0.0, 7.587539, 0.0], [0.0, 2.402721, 19.598203]], "positions": [[5.695109, 9.328738, 15.180765], [6.953882, 3.895465, 15.786199], [5.692254, 5.988378, 16.31449], [6.953401, 8.089154, 16.945417], [5.686689, 2.623311, 17.548424], [6.954312, 4.744683, 18.12994], [5.688091, 6.837425, 18.725725], [6.952332, 8.948232, 19.325392], [0.630705, 1.084371, 0.314922], [1.895658, 3.184129, 0.926062], [0.630705, 5.283004, 1.517548], [1.896167, 7.419397, 2.081511], [0.630705, 1.937833, 2.714905], [1.895731, 4.015934, 3.335752], [0.630705, 6.160078, 3.838967], [1.895863, 0.7076, 4.476378], [6.948731, 7.272564, 14.52023], [6.972402, 3.07177, 13.525461], [5.673779, 5.115195, 13.855939], [0.630705, 6.996758, 12.403088], [6.981374, 9.036073, 11.826601], [0.630705, 3.680717, 11.449442], [6.957554, 5.732845, 10.710875], [0.630705, 7.794333, 10.006772], [6.969859, 2.410988, 9.575889], [0.630705, 4.510843, 8.966765], [6.951644, 6.516479, 8.199102], [0.630705, 1.160922, 7.720324], [6.956597, 3.229629, 7.275724], [1.896287, 4.941438, 5.663242], [0.630705, 6.997313, 6.135572], [0.630705, 2.745745, 5.182065], [0.630705, 9.323116, 15.170531], [1.895066, 3.895465, 15.786199], [0.630705, 6.00593, 16.325246], [1.895547, 8.089154, 16.945417], [0.630705, 2.618478, 17.550453], [1.894636, 4.744683, 18.12994], [0.630705, 6.841386, 18.731501], [1.896616, 8.948232, 19.325392], [3.161196, 1.08651, 0.312357], [4.424474, 3.181885, 0.918051], [3.160261, 5.280953, 1.516325], [4.424474, 7.419349, 2.08075], [3.160666, 1.938958, 2.715431], [4.424474, 4.015831, 3.335898], [3.161243, 6.158421, 3.838641], [4.424474, 0.707835, 4.476758], [1.900217, 7.272564, 14.52023], [1.876547, 3.07177, 13.525461], [0.630705, 5.155623, 13.930454], [3.162899, 7.020582, 12.407256], [1.867574, 9.036073, 11.826601], [3.124264, 3.745419, 11.465285], [1.891395, 5.732845, 10.710875], [3.13446, 7.777057, 9.978788], [1.87909, 2.410988, 9.575889], [3.155699, 4.493215, 8.979734], [1.897305, 6.516479, 8.199102], [3.160287, 1.166298, 7.716713], [1.892351, 3.229629, 7.275724], [4.424474, 4.933755, 5.674893], [3.161341, 6.996749, 6.133605], [3.162567, 2.74478, 5.190673], [3.153839, 9.328738, 15.180765], [4.424474, 3.873634, 15.71816], [3.156695, 5.988378, 16.31449], [4.424474, 8.08968, 16.946016], [3.16226, 2.623311, 17.548424], [4.424474, 4.737529, 18.103673], [3.160858, 6.837425, 18.725725], [4.424474, 8.947206, 19.324741], [5.687753, 1.08651, 0.312357], [6.953291, 3.184129, 0.926062], [5.688688, 5.280953, 1.516325], [6.952781, 7.419397, 2.081511], [5.688283, 1.938958, 2.715431], [6.953217, 4.015934, 3.335752], [5.687706, 6.158421, 3.838641], [6.953086, 0.7076, 4.476378], [4.424474, 7.238886, 14.560322], [4.424474, 2.94498, 13.431643], [3.175169, 5.115195, 13.855939], [5.686049, 7.020582, 12.407256], [4.424474, 8.961046, 11.722729], [5.724685, 3.745419, 11.465285], [4.424474, 5.708134, 10.703381], [5.714488, 7.777057, 9.978788], [4.424474, 2.403977, 9.623628], [5.693249, 4.493215, 8.979734], [4.424474, 6.508389, 8.198226], [5.688662, 1.166298, 7.716713], [4.424474, 3.223791, 7.303543], [6.952662, 4.941438, 5.663242], [5.687608, 6.996749, 6.133605], [5.686381, 2.74478, 5.190673]]}, "relaxed_by_dft_angstrom": {"symbols": ["Cu", "Cu", "Cu", "Cu", "Cu", "Cu", "Cu", "Cu", "Cu", "Cu", "Cu", "Cu", "Cu", "Cu", "Cu", "Cu", "Cu", "Cu", "Cu", "Cu", "Cu", "Cu", "Cu", "Cu", "Cu", "Cu", "Cu", "Cu", "Cu", "Cu", "Cu", "Cu", "Cu", "Cu", "Cu", "Cu", "Cu", "Cu", "Cu", "Cu", "Cu", "Cu", "Cu", "Cu", "Cu", "Cu", "Cu", "Cu", "Cu", "Cu", "Cu", "Cu", "Cu", "Cu", "Cu", "Cu", "Cu", "Cu", "Cu", "Cu", "Cu", "Cu", "Cu", "Cu", "Cu", "Cu", "Cu", "Cu", "Cu", "Cu", "Cu", "Cu", "Cu", "Cu", "Cu", "Cu", "Cu", "Cu", "Cu", "Cu", "Cu", "Cu", "Cu", "Cu", "S", "Cu", "Cu", "Cu", "Cu", "Cu", "Cu", "Cu", "Cu", "Cu", "Cu", "Cu"], "cell": [[7.587539, 0.0, 0.0], [0.0, 7.587539, 0.0], [0.0, 2.402721, 19.598203]], "positions": [[5.696416, 9.335302, 15.182522], [6.954764, 3.895877, 15.786517], [5.692363, 5.990091, 16.316284], [6.954445, 8.094488, 16.944624], [5.687799, 2.624836, 17.549685], [6.953413, 4.747198, 18.13414], [5.687946, 6.840476, 18.721432], [6.952702, 8.95048, 19.326288], [0.630705, 1.082149, 0.313901], [1.895819, 3.184004, 0.927278], [0.630705, 5.281174, 1.514566], [1.896076, 7.416703, 2.084699], [0.630705, 1.933339, 2.712599], [1.895927, 4.014704, 3.333223], [0.630705, 6.156589, 3.840606], [1.89623, 0.703092, 4.47339], [6.949655, 7.269648, 14.530278], [6.973327, 3.082445, 13.521029], [5.673545, 5.11901, 13.879073], [0.630705, 7.00048, 12.406637], [6.978218, 9.037251, 11.827508], [0.630705, 3.673238, 11.431613], [6.959455, 5.734543, 10.703687], [0.630705, 7.801108, 10.01458], [6.97043, 2.410266, 9.573969], [0.630705, 4.504386, 8.961709], [6.952096, 6.519533, 8.205978], [0.630705, 1.158878, 7.732672], [6.955766, 3.22181, 7.269766], [1.89895, 4.9374, 5.655459], [0.630705, 6.996045, 6.138043], [0.630705, 2.74771, 5.170372], [0.630705, 9.329304, 15.16852], [1.894184, 3.895877, 15.786517], [0.630705, 6.005805, 16.332387], [1.894503, 8.094488, 16.944624], [0.630705, 2.621351, 17.548281], [1.895535, 4.747198, 18.13414], [0.630705, 6.844378, 18.729984], [1.896247, 8.95048, 19.326288], [3.160531, 1.085402, 0.313398], [4.424474, 3.1811, 0.916767], [3.159782, 5.278554, 1.512377], [4.424474, 7.418112, 2.082919], [3.161185, 1.935681, 2.714111], [4.424474, 4.015981, 3.331398], [3.161415, 6.156661, 3.838331], [4.424474, 0.701428, 4.472772], [1.899294, 7.269648, 14.530278], [1.875621, 3.082445, 13.521029], [0.630705, 5.161284, 13.944383], [3.159196, 7.002599, 12.408652], [1.870731, 9.037251, 11.827508], [3.118586, 3.756525, 11.458572], [1.889494, 5.734543, 10.703687], [3.132835, 7.778149, 9.979912], [1.878518, 2.410266, 9.573969], [3.153802, 4.488048, 8.977195], [1.896852, 6.519533, 8.205978], [3.160579, 1.162257, 7.725242], [1.893182, 3.22181, 7.269766], [4.424474, 4.928502, 5.666422], [3.161675, 6.993464, 6.135297], [3.162488, 2.74528, 5.179397], [3.152532, 9.335302, 15.182522], [4.424474, 3.869852, 15.724746], [3.156586, 5.990091, 16.316284], [4.424474, 8.095475, 16.944561], [3.16115, 2.624836, 17.549685], [4.424474, 4.740199, 18.105478], [3.161003, 6.840476, 18.721432], [4.424474, 8.950289, 19.326811], [5.688417, 1.085402, 0.313398], [6.95313, 3.184004, 0.927278], [5.689167, 5.278554, 1.512377], [6.952873, 7.416703, 2.084699], [5.687763, 1.935681, 2.714111], [6.953022, 4.014704, 3.333223], [5.687534, 6.156661, 3.838331], [6.952718, 0.703092, 4.47339], [4.424474, 7.243896, 14.567164], [4.424474, 2.964123, 13.428584], [3.175404, 5.11901, 13.879073], [5.689752, 7.002599, 12.408652], [4.424474, 8.957045, 11.723966], [5.730362, 3.756525, 11.458572], [4.424474, 5.707236, 10.692902], [5.716113, 7.778149, 9.979912], [4.424474, 2.406845, 9.621313], [5.695147, 4.488048, 8.977195], [4.424474, 6.508646, 8.205678], [5.68837, 1.162257, 7.725242], [4.424474, 3.219595, 7.297858], [6.949998, 4.9374, 5.655459], [5.687274, 6.993464, 6.135297], [5.68646, 2.74528, 5.179397]]}}, {"cell": "Σ9(221) tilt boundary with one S", "site": "in place of one Cu, 0.2 Å from site 4, with like sites only 2.53 Å apart, 10 neighbours at 2.34–2.63 Å and the next at 3.26", "energy_from_the_grain_eV": -0.568, "k_mesh": [4, 4, 2], "energy_eV": -630866.911469613, "stress_GPa": [[0.4489, -0.0, -0.0], [-0.0, -0.8926, -0.4542], [-0.0, -0.4542, -0.5294]], "total_site_moment_bohr_magnetons": 0.0, "start_made_by": "relaxation in the learned potential PET-OMat", "start_angstrom": {"symbols": ["Cu", "Cu", "Cu", "Cu", "Cu", "Cu", "Cu", "Cu", "Cu", "Cu", "Cu", "Cu", "Cu", "Cu", "Cu", "Cu", "Cu", "Cu", "Cu", "Cu", "Cu", "Cu", "Cu", "Cu", "Cu", "Cu", "Cu", "Cu", "Cu", "Cu", "Cu", "Cu", "Cu", "Cu", "Cu", "Cu", "Cu", "Cu", "Cu", "Cu", "Cu", "Cu", "Cu", "Cu", "Cu", "Cu", "Cu", "Cu", "Cu", "Cu", "Cu", "Cu", "Cu", "Cu", "Cu", "Cu", "Cu", "Cu", "Cu", "Cu", "Cu", "S", "Cu", "Cu", "Cu", "Cu", "Cu", "Cu", "Cu", "Cu", "Cu", "Cu", "Cu", "Cu", "Cu", "Cu", "Cu", "Cu", "Cu", "Cu", "Cu", "Cu", "Cu", "Cu", "Cu", "Cu", "Cu", "Cu", "Cu", "Cu", "Cu", "Cu", "Cu", "Cu", "Cu", "Cu"], "cell": [[7.587539, 0.0, 0.0], [0.0, 7.587539, 0.0], [0.0, 2.402721, 19.598203]], "positions": [[5.689937, 9.375884, 15.153249], [6.952998, 3.92528, 15.781257], [5.688985, 6.035789, 16.310616], [6.953351, 8.121702, 16.927755], [5.688596, 2.638951, 17.541309], [6.953971, 4.757261, 18.122113], [5.688166, 6.847617, 18.715896], [6.953095, 8.949035, 19.313106], [0.630705, 1.072452, 0.311584], [1.892203, 3.16527, 0.914028], [0.630705, 5.266494, 1.500656], [1.898225, 7.391949, 2.073763], [0.630705, 1.88437, 2.71682], [1.878961, 3.965953, 3.304647], [0.630705, 6.125817, 3.832748], [1.897229, 0.642969, 4.492176], [6.952512, 7.32585, 14.506039], [6.953705, 3.115404, 13.501761], [5.687123, 5.179642, 13.91397], [0.630705, 7.014362, 12.405698], [6.95484, 9.038664, 11.85572], [0.630705, 3.673711, 11.440364], [6.952066, 5.727729, 10.740774], [0.630705, 7.803418, 10.041693], [6.953688, 2.387479, 9.597627], [0.630705, 4.506529, 8.99955], [6.95247, 6.529852, 8.250422], [0.630705, 1.130765, 7.738184], [6.973313, 3.211879, 7.313274], [1.865261, 4.875139, 5.640694], [0.630705, 6.940491, 6.163602], [0.630705, 2.684527, 5.196416], [0.630705, 9.37604, 15.153451], [1.895951, 3.92528, 15.781257], [0.630705, 6.037897, 16.313909], [1.895597, 8.121702, 16.927755], [0.630705, 2.638532, 17.542392], [1.894977, 4.757261, 18.122113], [0.630705, 6.849913, 18.716158], [1.895854, 8.949035, 19.313106], [3.160624, 1.077733, 0.307588], [4.424474, 3.16939, 0.930785], [3.159786, 5.260577, 1.49972], [4.424474, 7.395462, 2.072693], [3.156933, 1.901613, 2.718438], [4.424474, 3.96586, 3.327287], [3.135688, 6.134766, 3.8096], [4.424474, 0.66303, 4.483725], [1.896436, 7.32585, 14.506039], [1.895244, 3.115404, 13.501761], [0.630705, 5.180079, 13.927779], [3.165112, 7.027619, 12.398788], [1.894109, 9.038664, 11.85572], [3.161154, 3.670849, 11.435976], [1.896883, 5.727729, 10.740774], [3.151749, 7.823691, 10.020531], [1.895261, 2.387479, 9.597627], [3.153918, 4.504854, 9.003086], [1.896478, 6.529852, 8.250422], [3.174906, 1.173276, 7.656614], [1.875635, 3.211879, 7.313274], [4.424474, 4.910531, 5.514455], [3.166345, 6.905598, 6.171687], [3.127471, 2.639843, 5.204177], [3.159012, 9.375884, 15.153249], [4.424474, 3.9244, 15.776955], [3.159964, 6.035789, 16.310616], [4.424474, 8.121274, 16.926128], [3.160352, 2.638951, 17.541309], [4.424474, 4.759217, 18.124456], [3.160783, 6.847617, 18.715896], [4.424474, 8.94906, 19.311812], [5.688325, 1.077733, 0.307588], [6.956745, 3.16527, 0.914028], [5.689163, 5.260577, 1.49972], [6.950724, 7.391949, 2.073763], [5.692015, 1.901613, 2.718438], [6.969987, 3.965953, 3.304647], [5.713261, 6.134766, 3.8096], [6.951719, 0.642969, 4.492176], [4.424474, 7.324623, 14.507737], [4.424474, 3.100147, 13.494864], [3.161826, 5.179642, 13.91397], [5.683837, 7.027619, 12.398788], [4.424474, 9.054565, 11.80107], [5.687795, 3.670849, 11.435976], [4.424474, 5.729706, 10.738398], [5.6972, 7.823691, 10.020531], [4.424474, 2.405509, 9.521069], [5.69503, 4.504854, 9.003086], [4.424474, 6.56822, 8.297602], [5.674043, 1.173276, 7.656614], [4.424474, 3.343266, 7.225989], [6.983688, 4.875139, 5.640694], [5.682604, 6.905598, 6.171687], [5.721478, 2.639843, 5.204177]]}, "relaxed_by_dft_angstrom": {"symbols": ["Cu", "Cu", "Cu", "Cu", "Cu", "Cu", "Cu", "Cu", "Cu", "Cu", "Cu", "Cu", "Cu", "Cu", "Cu", "Cu", "Cu", "Cu", "Cu", "Cu", "Cu", "Cu", "Cu", "Cu", "Cu", "Cu", "Cu", "Cu", "Cu", "Cu", "Cu", "Cu", "Cu", "Cu", "Cu", "Cu", "Cu", "Cu", "Cu", "Cu", "Cu", "Cu", "Cu", "Cu", "Cu", "Cu", "Cu", "Cu", "Cu", "Cu", "Cu", "Cu", "Cu", "Cu", "Cu", "Cu", "Cu", "Cu", "Cu", "Cu", "Cu", "S", "Cu", "Cu", "Cu", "Cu", "Cu", "Cu", "Cu", "Cu", "Cu", "Cu", "Cu", "Cu", "Cu", "Cu", "Cu", "Cu", "Cu", "Cu", "Cu", "Cu", "Cu", "Cu", "Cu", "Cu", "Cu", "Cu", "Cu", "Cu", "Cu", "Cu", "Cu", "Cu", "Cu", "Cu"], "cell": [[7.587539, 0.0, 0.0], [0.0, 7.587539, 0.0], [0.0, 2.402721, 19.598203]], "positions": [[5.690661, 9.379714, 15.155372], [6.953047, 3.92532, 15.780673], [5.689401, 6.035512, 16.311765], [6.953006, 8.123752, 16.928422], [5.689384, 2.636353, 17.54047], [6.95365, 4.755667, 18.121956], [5.689278, 6.846362, 18.712756], [6.954265, 8.945269, 19.314188], [0.630705, 1.069938, 0.310162], [1.893251, 3.165052, 0.911939], [0.630705, 5.258342, 1.499854], [1.897219, 7.389237, 2.072432], [0.630705, 1.88641, 2.708674], [1.878463, 3.966753, 3.304767], [0.630705, 6.122393, 3.832629], [1.893942, 0.640094, 4.484278], [6.953152, 7.323164, 14.513019], [6.953781, 3.12036, 13.500861], [5.68621, 5.183287, 13.927453], [0.630705, 7.009951, 12.40383], [6.95328, 9.0415, 11.856501], [0.630705, 3.676325, 11.431726], [6.953505, 5.727527, 10.730186], [0.630705, 7.810329, 10.05305], [6.955015, 2.391454, 9.596027], [0.630705, 4.508716, 8.986131], [6.952053, 6.544581, 8.263862], [0.630705, 1.125945, 7.749388], [6.97546, 3.201116, 7.305023], [1.869091, 4.879086, 5.64058], [0.630705, 6.933722, 6.167454], [0.630705, 2.695661, 5.176672], [0.630705, 9.379608, 15.159066], [1.895902, 3.92532, 15.780673], [0.630705, 6.03668, 16.316023], [1.895942, 8.123752, 16.928422], [0.630705, 2.639641, 17.54262], [1.895298, 4.755667, 18.121956], [0.630705, 6.84759, 18.710163], [1.894683, 8.945269, 19.314188], [3.160793, 1.072421, 0.302997], [4.424474, 3.16475, 0.926514], [3.160367, 5.257364, 1.499073], [4.424474, 7.392253, 2.072697], [3.155212, 1.900282, 2.711864], [4.424474, 3.962237, 3.319917], [3.134206, 6.136135, 3.81159], [4.424474, 0.665196, 4.471815], [1.895796, 7.323164, 14.513019], [1.895168, 3.12036, 13.500861], [0.630705, 5.182198, 13.937245], [3.164279, 7.022268, 12.396975], [1.895669, 9.0415, 11.856501], [3.159591, 3.67368, 11.433153], [1.895444, 5.727527, 10.730186], [3.152565, 7.826821, 10.029043], [1.893933, 2.391454, 9.596027], [3.152448, 4.50419, 8.998234], [1.896896, 6.544581, 8.263862], [3.175335, 1.171384, 7.683419], [1.873489, 3.201116, 7.305023], [4.424474, 4.902111, 5.509769], [3.164305, 6.928009, 6.173876], [3.122388, 2.633829, 5.194567], [3.158288, 9.379714, 15.155372], [4.424474, 3.922092, 15.779878], [3.159548, 6.035512, 16.311765], [4.424474, 8.122052, 16.923888], [3.159565, 2.636353, 17.54047], [4.424474, 4.760497, 18.124043], [3.15967, 6.846362, 18.712756], [4.424474, 8.94588, 19.310547], [5.688156, 1.072421, 0.302997], [6.955698, 3.165052, 0.911939], [5.688582, 5.257364, 1.499073], [6.951729, 7.389237, 2.072432], [5.693737, 1.900282, 2.711864], [6.970486, 3.966753, 3.304767], [5.714743, 6.136135, 3.81159], [6.955007, 0.640094, 4.484278], [4.424474, 7.324447, 14.51044], [4.424474, 3.10606, 13.494962], [3.162738, 5.183287, 13.927453], [5.68467, 7.022268, 12.396975], [4.424474, 9.054928, 11.806781], [5.689358, 3.67368, 11.433153], [4.424474, 5.72797, 10.729666], [5.696384, 7.826821, 10.029043], [4.424474, 2.414202, 9.536234], [5.696501, 4.50419, 8.998234], [4.424474, 6.570656, 8.304714], [5.673613, 1.171384, 7.683419], [4.424474, 3.315227, 7.22764], [6.979858, 4.879086, 5.64058], [5.684644, 6.928009, 6.173876], [5.726561, 2.633829, 5.194567]]}}, {"cell": "clean Σ5(100) twist boundary", "dft_version": "0.2.0", "k_mesh": [4, 4, 2], "energy_eV": -663116.5369925527, "stress_GPa": [[1.9178, -0.0, -0.0], [-0.0, 1.9178, -0.0], [-0.0, -0.0, 0.3681]], "total_site_moment_bohr_magnetons": 0.0, "start_made_by": "relaxation in the learned potential PET-OMat", "start_angstrom": {"symbols": ["Cu", "Cu", "Cu", "Cu", "Cu", "Cu", "Cu", "Cu", "Cu", "Cu", "Cu", "Cu", "Cu", "Cu", "Cu", "Cu", "Cu", "Cu", "Cu", "Cu", "Cu", "Cu", "Cu", "Cu", "Cu", "Cu", "Cu", "Cu", "Cu", "Cu", "Cu", "Cu", "Cu", "Cu", "Cu", "Cu", "Cu", "Cu", "Cu", "Cu", "Cu", "Cu", "Cu", "Cu", "Cu", "Cu", "Cu", "Cu", "Cu", "Cu", "Cu", "Cu", "Cu", "Cu", "Cu", "Cu", "Cu", "Cu", "Cu", "Cu", "Cu", "Cu", "Cu", "Cu", "Cu", "Cu", "Cu", "Cu", "Cu", "Cu", "Cu", "Cu", "Cu", "Cu", "Cu", "Cu", "Cu", "Cu", "Cu", "Cu", "Cu", "Cu", "Cu", "Cu", "Cu", "Cu", "Cu", "Cu", "Cu", "Cu", "Cu", "Cu", "Cu", "Cu", "Cu", "Cu", "Cu", "Cu", "Cu", "Cu"], "cell": [[7.587539, -2.52918, 0.0], [2.52918, 7.587539, 0.0], [0.0, 0.0, 18.470154]], "positions": [[7.261656, 2.404228, 14.941692], [2.287667, 2.34322, 14.941692], [2.275986, 4.945088, 14.718425], [9.851844, 5.017777, 14.941692], [7.407034, -0.10159, 14.941692], [8.618643, 3.662441, 16.676034], [3.520868, 3.698556, 16.676034], [6.051698, 1.131611, 16.676034], [1.011396, 1.151319, 16.74681], [8.616992, 1.171027, 16.676034], [9.851674, 4.936952, 0.010568], [7.326209, -0.10142, 0.010568], [7.342481, 2.404058, 0.010568], [2.287837, 2.424045, 0.010568], [2.275986, 4.945088, 0.010568], [1.011396, 1.151319, 1.74448], [8.616992, 1.171027, 1.815255], [8.618643, 3.662441, 1.815255], [3.520868, 3.698556, 1.815255], [6.051698, 1.131611, 1.815255], [2.287667, 2.34322, 3.549598], [2.275986, 4.945088, 3.772865], [4.793484, 2.488598, 3.549598], [7.407034, -0.10159, 3.549598], [7.261656, 2.404228, 3.549598], [8.144241, 2.110033, 12.784675], [2.581862, 3.225805, 12.784675], [9.557648, 4.135192, 12.784675], [6.524449, 0.192605, 12.784675], [1.011396, 1.151319, 13.007942], [2.275986, 4.945088, 10.979556], [4.32593, 3.430202, 11.050332], [6.320052, 1.936674, 11.050332], [8.348638, 0.365964, 11.050332], [7.81358, 3.930795, 11.050332], [6.58921, 0.144246, 9.245645], [1.011396, 1.151319, 9.245645], [8.07948, 2.158392, 9.245645], [2.533503, 3.161043, 9.245645], [9.606008, 4.199954, 9.245645], [8.348638, 0.365964, 7.440958], [2.755221, 1.401616, 7.440958], [2.275986, 4.945088, 7.511734], [4.32593, 3.430202, 7.440958], [6.320052, 1.936674, 7.440958], [2.581862, 3.225805, 5.706615], [9.557648, 4.135192, 5.706615], [6.524449, 0.192605, 5.706615], [1.011396, 1.151319, 5.483348], [8.144241, 2.110033, 5.706615], [2.203297, -0.124952, 14.941692], [7.346026, 4.872399, 14.941692], [4.805165, -0.113271, 14.718425], [4.793484, 2.488598, 14.941692], [4.877854, 4.956769, 14.941692], [3.560284, 1.133261, 16.676034], [6.050047, -1.359803, 16.676034], [3.522518, 6.18997, 16.676034], [6.069755, 3.680498, 16.74681], [6.087813, 6.229386, 16.676034], [4.793315, 2.407773, 0.010568], [4.797029, 4.956939, 0.010568], [2.284122, -0.125121, 0.010568], [7.346196, 4.953224, 0.010568], [4.805165, -0.113271, 0.010568], [6.069755, 3.680498, 1.74448], [6.087813, 6.229386, 1.815255], [3.560284, 1.133261, 1.815255], [6.050047, -1.359803, 1.815255], [3.522518, 6.18997, 1.815255], [7.346026, 4.872399, 3.549598], [4.805165, -0.113271, 3.772865], [9.851844, 5.017777, 3.549598], [4.877854, 4.956769, 3.549598], [2.203297, -0.124952, 3.549598], [3.085882, -0.419147, 12.784675], [7.640221, 5.754985, 12.784675], [4.499289, 1.606012, 12.784675], [3.995269, 5.250964, 12.784675], [6.069755, 3.680498, 13.007942], [4.805165, -0.113271, 10.979556], [6.85511, -1.628157, 11.050332], [3.790872, 6.995033, 11.050332], [5.819459, 5.424323, 11.050332], [2.755221, 1.401616, 11.050332], [4.060031, 5.202605, 9.245645], [6.069755, 3.680498, 9.245645], [3.021121, -0.370788, 9.245645], [7.591862, 5.690223, 9.245645], [4.547649, 1.670774, 9.245645], [5.819459, 5.424323, 7.440958], [7.81358, 3.930795, 7.440958], [4.805165, -0.113271, 7.511734], [6.85511, -1.628157, 7.440958], [3.790872, 6.995033, 7.440958], [7.640221, 5.754985, 5.706615], [4.499289, 1.606012, 5.706615], [3.995269, 5.250964, 5.706615], [6.069755, 3.680498, 5.483348], [3.085882, -0.419147, 5.706615]]}, "relaxed_by_dft_angstrom": {"symbols": ["Cu", "Cu", "Cu", "Cu", "Cu", "Cu", "Cu", "Cu", "Cu", "Cu", "Cu", "Cu", "Cu", "Cu", "Cu", "Cu", "Cu", "Cu", "Cu", "Cu", "Cu", "Cu", "Cu", "Cu", "Cu", "Cu", "Cu", "Cu", "Cu", "Cu", "Cu", "Cu", "Cu", "Cu", "Cu", "Cu", "Cu", "Cu", "Cu", "Cu", "Cu", "Cu", "Cu", "Cu", "Cu", "Cu", "Cu", "Cu", "Cu", "Cu", "Cu", "Cu", "Cu", "Cu", "Cu", "Cu", "Cu", "Cu", "Cu", "Cu", "Cu", "Cu", "Cu", "Cu", "Cu", "Cu", "Cu", "Cu", "Cu", "Cu", "Cu", "Cu", "Cu", "Cu", "Cu", "Cu", "Cu", "Cu", "Cu", "Cu", "Cu", "Cu", "Cu", "Cu", "Cu", "Cu", "Cu", "Cu", "Cu", "Cu", "Cu", "Cu", "Cu", "Cu", "Cu", "Cu", "Cu", "Cu", "Cu", "Cu"], "cell": [[7.587539, -2.52918, 0.0], [2.52918, 7.587539, 0.0], [0.0, 0.0, 18.470154]], "positions": [[7.261656, 2.404228, 14.941692], [2.287667, 2.34322, 14.941692], [2.275986, 4.945088, 14.718425], [9.851844, 5.017777, 14.941692], [7.407034, -0.10159, 14.941692], [8.618643, 3.662441, 16.676035], [3.520868, 3.698556, 16.676035], [6.051698, 1.131611, 16.676035], [1.011396, 1.151319, 16.74681], [8.616992, 1.171027, 16.676035], [9.851674, 4.936952, 0.010568], [7.326209, -0.10142, 0.010568], [7.342481, 2.404058, 0.010568], [2.287836, 2.424045, 0.010568], [2.275986, 4.945088, 0.010568], [1.011396, 1.151319, 1.744479], [8.616992, 1.171027, 1.815255], [8.618643, 3.662441, 1.815255], [3.520868, 3.698556, 1.815255], [6.051698, 1.131611, 1.815255], [2.287667, 2.34322, 3.549598], [2.275986, 4.945088, 3.772865], [4.793484, 2.488598, 3.549598], [7.407034, -0.10159, 3.549598], [7.261656, 2.404228, 3.549598], [8.144241, 2.110032, 12.784675], [2.581862, 3.225805, 12.784675], [9.557649, 4.135192, 12.784675], [6.524449, 0.192605, 12.784675], [1.011396, 1.151319, 13.007942], [2.275986, 4.945088, 10.979556], [4.32593, 3.430202, 11.050332], [6.320052, 1.936674, 11.050332], [8.348638, 0.365964, 11.050332], [7.81358, 3.930795, 11.050332], [6.58921, 0.144246, 9.245645], [1.011396, 1.151319, 9.245645], [8.07948, 2.158392, 9.245645], [2.533503, 3.161043, 9.245645], [9.606008, 4.199954, 9.245645], [8.348638, 0.365964, 7.440958], [2.755221, 1.401616, 7.440958], [2.275986, 4.945088, 7.511733], [4.32593, 3.430202, 7.440958], [6.320052, 1.936674, 7.440958], [2.581862, 3.225805, 5.706615], [9.557649, 4.135192, 5.706615], [6.524449, 0.192605, 5.706615], [1.011396, 1.151319, 5.483348], [8.144241, 2.110032, 5.706615], [2.203297, -0.124952, 14.941692], [7.346026, 4.872399, 14.941692], [4.805165, -0.113271, 14.718425], [4.793484, 2.488598, 14.941692], [4.877854, 4.956769, 14.941692], [3.560283, 1.133261, 16.676035], [6.050047, -1.359803, 16.676035], [3.522518, 6.18997, 16.676035], [6.069755, 3.680498, 16.74681], [6.087813, 6.229386, 16.676035], [4.793315, 2.407773, 0.010568], [4.797029, 4.956939, 0.010568], [2.284122, -0.125122, 0.010568], [7.346196, 4.953224, 0.010568], [4.805165, -0.113271, 0.010568], [6.069755, 3.680498, 1.744479], [6.087813, 6.229386, 1.815255], [3.560283, 1.133261, 1.815255], [6.050047, -1.359803, 1.815255], [3.522518, 6.18997, 1.815255], [7.346026, 4.872399, 3.549598], [4.805165, -0.113271, 3.772865], [9.851844, 5.017777, 3.549598], [4.877854, 4.956769, 3.549598], [2.203297, -0.124952, 3.549598], [3.085882, -0.419147, 12.784675], [7.640221, 5.754985, 12.784675], [4.499289, 1.606012, 12.784675], [3.995269, 5.250964, 12.784675], [6.069755, 3.680498, 13.007942], [4.805165, -0.113271, 10.979556], [6.85511, -1.628158, 11.050332], [3.790872, 6.995033, 11.050332], [5.819459, 5.424323, 11.050332], [2.755221, 1.401616, 11.050332], [4.060031, 5.202605, 9.245645], [6.069755, 3.680498, 9.245645], [3.02112, -0.370788, 9.245645], [7.591862, 5.690223, 9.245645], [4.547648, 1.670774, 9.245645], [5.819459, 5.424323, 7.440958], [7.81358, 3.930795, 7.440958], [4.805165, -0.113271, 7.511733], [6.85511, -1.628158, 7.440958], [3.790872, 6.995033, 7.440958], [7.640221, 5.754985, 5.706615], [4.499289, 1.606012, 5.706615], [3.995269, 5.250964, 5.706615], [6.069755, 3.680498, 5.483348], [3.085882, -0.419147, 5.706615]]}}, {"cell": "Σ5(100) twist boundary with one S", "site": "in place of one Cu, with the grains slid, 9 neighbours at 2.34–2.55 Å and the next at 3.04", "energy_from_the_grain_eV": -0.944, "k_mesh": [4, 4, 2], "energy_eV": -657391.4244270077, "stress_GPa": [[1.251, -0.0246, -0.0227], [-0.0246, 1.1462, -0.1992], [-0.0227, -0.1992, -0.0863]], "total_site_moment_bohr_magnetons": 0.0, "start_made_by": "relaxation in the learned potential PET-OMat", "start_angstrom": {"symbols": ["Cu", "Cu", "Cu", "Cu", "Cu", "Cu", "Cu", "Cu", "Cu", "Cu", "Cu", "Cu", "Cu", "Cu", "Cu", "Cu", "Cu", "Cu", "Cu", "Cu", "Cu", "S", "Cu", "Cu", "Cu", "Cu", "Cu", "Cu", "Cu", "Cu", "Cu", "Cu", "Cu", "Cu", "Cu", "Cu", "Cu", "Cu", "Cu", "Cu", "Cu", "Cu", "Cu", "Cu", "Cu", "Cu", "Cu", "Cu", "Cu", "Cu", "Cu", "Cu", "Cu", "Cu", "Cu", "Cu", "Cu", "Cu", "Cu", "Cu", "Cu", "Cu", "Cu", "Cu", "Cu", "Cu", "Cu", "Cu", "Cu", "Cu", "Cu", "Cu", "Cu", "Cu", "Cu", "Cu", "Cu", "Cu", "Cu", "Cu", "Cu", "Cu", "Cu", "Cu", "Cu", "Cu", "Cu", "Cu", "Cu", "Cu", "Cu", "Cu", "Cu", "Cu", "Cu", "Cu", "Cu", "Cu", "Cu", "Cu"], "cell": [[7.587539, -2.52918, 0.0], [2.52918, 7.587539, 0.0], [0.0, 0.0, 18.470154]], "positions": [[6.818546, 2.12732, 14.713157], [1.766404, 2.156273, 14.950064], [1.831648, 4.611493, 14.935724], [9.277545, 4.586914, 14.914951], [6.852184, -0.513824, 14.910635], [8.083987, 3.328821, 16.674186], [3.044909, 3.355595, 16.720257], [5.583319, 0.845048, 16.642473], [0.523121, 0.794387, 16.665079], [8.076292, 0.838453, 16.664081], [9.374811, 4.590624, 0.017866], [6.837827, -0.441865, -0.028029], [6.821711, 2.08885, -0.031338], [1.771773, 2.084612, -0.005293], [1.784122, 4.610046, 0.020291], [0.566201, 0.846581, 1.803104], [8.040712, 0.83939, 1.723191], [8.077497, 3.31849, 1.788766], [3.029013, 3.276381, 1.868908], [5.548503, 0.871603, 1.805186], [1.374732, 3.320785, 3.906015], [2.85109, 5.302188, 4.101573], [3.302467, 1.73176, 3.899578], [6.86906, -0.450223, 3.529605], [6.731983, 2.137775, 3.706406], [8.552603, 2.550038, 12.800538], [3.025103, 3.450534, 12.990344], [10.174372, 4.464346, 12.755123], [7.131927, 0.494849, 12.789239], [1.461321, 1.409709, 12.760551], [2.779846, 5.233134, 11.042617], [4.774418, 3.744171, 11.030901], [6.83648, 2.219779, 10.979948], [8.87524, 0.714327, 11.048684], [8.341535, 4.27561, 11.03861], [7.07935, 0.442869, 9.238274], [1.507853, 1.480168, 9.246122], [8.601814, 2.485553, 9.246184], [3.03001, 3.489564, 9.236638], [10.101671, 4.511444, 9.244942], [8.845609, 0.715517, 7.449077], [3.286437, 1.720052, 7.465012], [2.778917, 5.268371, 7.487225], [4.805943, 3.745326, 7.472689], [6.835461, 2.225142, 7.474548], [3.041652, 3.454278, 5.751309], [10.165307, 4.53905, 5.747375], [7.095037, 0.516588, 5.685498], [1.461479, 1.47033, 5.588135], [8.552143, 2.561291, 5.609646], [1.760924, -0.405378, 14.711321], [6.827343, 4.687786, 14.952183], [4.359505, -0.44912, 14.945054], [4.213943, 2.0561, 14.915493], [4.324173, 4.546614, 14.90028], [3.01412, 0.796683, 16.678204], [5.578607, -1.715433, 16.729008], [3.050625, 5.89187, 16.652266], [5.571591, 3.339481, 16.662954], [5.530076, 5.892091, 16.66505], [4.298141, 2.081405, -0.005273], [4.286347, 4.609221, 0.026037], [1.756794, -0.46926, 0.006593], [6.818098, 4.622394, -0.014729], [4.304944, -0.438173, -0.023474], [5.58721, 3.341762, 1.739962], [5.538427, 5.872145, 1.815289], [3.037395, 0.767182, 1.735745], [5.586511, -1.681435, 1.721669], [3.04502, 5.864415, 1.833412], [6.879219, 4.690522, 3.499715], [4.387034, -0.448649, 3.529886], [9.2929, 4.708446, 3.514469], [4.677829, 3.752889, 3.896602], [1.8323, -0.292833, 3.714766], [3.495877, 0.018299, 12.804782], [8.084115, 5.978427, 12.997545], [5.116271, 1.936763, 12.757517], [4.596435, 5.554317, 12.77993], [6.514691, 3.941568, 12.761996], [5.311668, 0.172079, 11.052848], [7.300707, -1.31225, 11.037611], [4.3089, 7.283022, 10.97557], [6.348033, 5.775497, 11.049992], [3.287871, 1.742338, 11.03575], [4.561543, 5.513194, 9.246081], [6.576052, 4.010299, 9.244865], [3.557412, -0.0464, 9.238432], [8.086668, 6.024952, 9.2302], [5.058981, 1.964101, 9.242461], [6.338004, 5.773645, 7.426323], [8.335051, 4.270537, 7.434398], [5.315479, 0.187378, 7.419588], [7.315129, -1.302124, 7.426527], [4.302816, 7.299885, 7.486742], [8.087119, 5.996194, 5.474641], [5.068406, 1.925451, 5.62725], [4.635302, 5.547547, 5.650861], [6.530657, 3.936448, 5.706093], [3.49896, -0.021743, 5.70316]]}, "relaxed_by_dft_angstrom": {"symbols": ["Cu", "Cu", "Cu", "Cu", "Cu", "Cu", "Cu", "Cu", "Cu", "Cu", "Cu", "Cu", "Cu", "Cu", "Cu", "Cu", "Cu", "Cu", "Cu", "Cu", "Cu", "S", "Cu", "Cu", "Cu", "Cu", "Cu", "Cu", "Cu", "Cu", "Cu", "Cu", "Cu", "Cu", "Cu", "Cu", "Cu", "Cu", "Cu", "Cu", "Cu", "Cu", "Cu", "Cu", "Cu", "Cu", "Cu", "Cu", "Cu", "Cu", "Cu", "Cu", "Cu", "Cu", "Cu", "Cu", "Cu", "Cu", "Cu", "Cu", "Cu", "Cu", "Cu", "Cu", "Cu", "Cu", "Cu", "Cu", "Cu", "Cu", "Cu", "Cu", "Cu", "Cu", "Cu", "Cu", "Cu", "Cu", "Cu", "Cu", "Cu", "Cu", "Cu", "Cu", "Cu", "Cu", "Cu", "Cu", "Cu", "Cu", "Cu", "Cu", "Cu", "Cu", "Cu", "Cu", "Cu", "Cu", "Cu", "Cu"], "cell": [[7.587539, -2.52918, 0.0], [2.52918, 7.587539, 0.0], [0.0, 0.0, 18.470154]], "positions": [[6.819568, 2.127591, 14.715312], [1.765619, 2.156719, 14.942837], [1.831819, 4.616669, 14.93503], [9.279766, 4.59358, 14.917083], [6.85002, -0.50809, 14.912575], [8.084822, 3.332296, 16.673785], [3.042734, 3.354065, 16.715049], [5.580376, 0.842274, 16.641955], [0.520987, 0.798201, 16.663426], [8.079994, 0.841345, 16.658354], [9.377478, 4.587379, 0.013245], [6.838219, -0.438908, -0.032655], [6.819877, 2.087008, -0.037077], [1.767726, 2.086083, -0.0095], [1.782983, 4.609796, 0.013901], [0.559774, 0.84037, 1.791112], [8.040352, 0.839236, 1.720845], [8.073474, 3.318876, 1.777011], [3.032045, 3.272096, 1.857731], [5.548288, 0.868024, 1.795587], [1.376495, 3.304985, 3.910812], [2.847039, 5.305555, 4.115796], [3.314517, 1.727996, 3.902971], [6.862624, -0.440867, 3.518567], [6.721795, 2.131317, 3.703244], [8.55396, 2.544131, 12.799222], [3.024947, 3.453434, 12.990278], [10.172475, 4.459219, 12.757868], [7.130527, 0.491104, 12.789187], [1.461246, 1.406599, 12.75624], [2.781584, 5.232693, 11.042121], [4.775459, 3.74068, 11.029246], [6.837784, 2.218433, 10.980385], [8.873132, 0.714138, 11.047382], [8.340813, 4.27274, 11.040135], [7.080558, 0.43921, 9.243831], [1.507141, 1.480325, 9.249797], [8.603389, 2.488384, 9.247371], [3.028864, 3.489384, 9.236695], [10.101663, 4.512279, 9.246737], [8.844981, 0.717858, 7.452473], [3.290877, 1.719294, 7.472261], [2.781353, 5.271375, 7.493072], [4.809907, 3.748999, 7.474673], [6.834904, 2.224707, 7.479882], [3.045595, 3.451741, 5.75965], [10.162984, 4.550535, 5.752274], [7.09638, 0.509356, 5.683601], [1.478423, 1.469534, 5.608698], [8.549576, 2.551052, 5.622245], [1.7609, -0.407047, 14.7117], [6.828261, 4.685979, 14.949956], [4.358176, -0.449347, 14.944084], [4.213981, 2.056995, 14.91435], [4.324733, 4.549507, 14.899935], [3.011068, 0.799581, 16.674565], [5.576398, -1.715695, 16.730885], [3.053627, 5.890399, 16.646709], [5.568049, 3.339327, 16.660079], [5.533924, 5.89204, 16.663702], [4.296812, 2.078515, -0.009047], [4.285746, 4.607079, 0.02054], [1.757483, -0.468876, 0.000823], [6.814474, 4.619856, -0.01809], [4.301389, -0.434368, -0.024766], [5.58761, 3.340937, 1.73839], [5.535842, 5.873733, 1.806228], [3.032459, 0.766487, 1.73911], [5.586378, -1.685781, 1.709175], [3.040313, 5.865191, 1.831648], [6.881143, 4.682278, 3.48924], [4.382336, -0.461395, 3.521264], [9.290614, 4.722256, 3.513243], [4.677567, 3.754641, 3.897759], [1.832087, -0.274989, 3.715655], [3.495777, 0.016039, 12.805187], [8.084916, 5.980589, 12.996728], [5.115614, 1.936572, 12.758287], [4.593915, 5.550697, 12.77824], [6.515371, 3.940843, 12.760903], [5.31302, 0.17309, 11.056989], [7.29987, -1.317273, 11.040312], [4.308505, 7.28068, 10.974191], [6.346396, 5.775766, 11.053816], [3.286818, 1.742534, 11.037316], [4.565126, 5.511853, 9.248275], [6.577093, 4.010273, 9.249468], [3.55997, -0.043449, 9.245288], [8.083778, 6.022698, 9.236736], [5.061783, 1.963721, 9.244785], [6.340448, 5.775569, 7.432202], [8.334371, 4.270284, 7.4358], [5.317968, 0.1863, 7.42432], [7.314247, -1.300921, 7.435444], [4.307366, 7.299463, 7.493004], [8.084569, 6.001165, 5.476447], [5.073478, 1.93597, 5.639127], [4.632392, 5.555176, 5.662292], [6.532573, 3.942955, 5.702371], [3.508557, -0.019035, 5.702318]]}}, {"cell": "Σ5(100) twist boundary with one S", "site": "in place of one Cu, 0.3 Å from site 1, with like sites only 2.35 Å apart, 9 neighbours at 2.30–2.55 Å and the next at 3.10", "energy_from_the_grain_eV": -0.789, "k_mesh": [4, 4, 2], "energy_eV": -657391.2707736379, "stress_GPa": [[1.5285, 0.0012, 0.1129], [0.0012, 1.5183, 0.4231], [0.1129, 0.4231, -0.0416]], "total_site_moment_bohr_magnetons": 0.0, "start_made_by": "relaxation in the learned potential PET-OMat", "start_angstrom": {"symbols": ["Cu", "Cu", "Cu", "Cu", "Cu", "Cu", "Cu", "Cu", "Cu", "Cu", "Cu", "Cu", "Cu", "Cu", "Cu", "Cu", "Cu", "Cu", "Cu", "Cu", "Cu", "Cu", "Cu", "Cu", "Cu", "Cu", "Cu", "Cu", "Cu", "Cu", "Cu", "Cu", "Cu", "Cu", "Cu", "Cu", "Cu", "Cu", "Cu", "Cu", "Cu", "Cu", "Cu", "Cu", "Cu", "Cu", "Cu", "Cu", "Cu", "Cu", "Cu", "Cu", "Cu", "S", "Cu", "Cu", "Cu", "Cu", "Cu", "Cu", "Cu", "Cu", "Cu", "Cu", "Cu", "Cu", "Cu", "Cu", "Cu", "Cu", "Cu", "Cu", "Cu", "Cu", "Cu", "Cu", "Cu", "Cu", "Cu", "Cu", "Cu", "Cu", "Cu", "Cu", "Cu", "Cu", "Cu", "Cu", "Cu", "Cu", "Cu", "Cu", "Cu", "Cu", "Cu", "Cu", "Cu", "Cu", "Cu", "Cu"], "cell": [[7.587539, -2.52918, 0.0], [2.52918, 7.587539, 0.0], [0.0, 0.0, 18.470154]], "positions": [[7.177762, 2.261651, 14.885993], [2.289761, 2.188203, 14.874023], [2.194368, 4.913295, 14.719948], [9.849273, 4.90135, 14.974798], [7.404326, -0.258913, 14.945762], [8.581436, 3.536239, 16.671674], [3.469997, 3.56436, 16.696913], [6.054323, 0.981101, 16.720251], [1.01075, 1.016351, 16.740071], [8.591867, 1.045964, 16.64784], [9.833227, 4.808615, 0.01504], [7.312244, -0.233401, 0.015652], [7.330441, 2.271036, 0.023913], [2.258652, 2.297883, 0.02063], [2.251931, 4.811543, 0.011234], [1.003066, 1.031923, 1.754963], [8.596532, 1.047873, 1.842115], [8.595455, 3.534832, 1.825175], [3.488711, 3.579056, 1.821941], [6.038532, 1.00287, 1.813743], [2.285176, 2.23996, 3.591762], [2.25328, 4.895644, 3.766893], [4.786747, 2.372101, 3.518052], [7.369394, -0.250877, 3.538942], [7.229402, 2.257399, 3.590673], [8.148232, 2.295933, 12.744864], [2.542417, 3.366973, 12.782575], [9.572393, 4.267882, 12.746883], [6.57581, 0.338236, 12.81167], [1.01412, 1.205284, 12.975356], [2.314118, 5.084483, 10.974971], [4.340628, 3.579212, 11.078448], [6.326403, 2.075689, 11.050735], [8.364176, 0.504706, 11.046737], [7.84388, 4.080808, 11.006258], [6.610825, 0.282846, 9.246041], [1.040748, 1.295643, 9.251732], [8.105236, 2.289406, 9.246739], [2.559849, 3.298638, 9.250343], [9.633221, 4.338677, 9.234939], [8.368974, 0.496059, 7.430908], [2.773962, 1.538825, 7.45487], [2.313262, 5.066669, 7.51132], [4.342328, 3.571045, 7.434012], [6.34369, 2.062709, 7.453555], [2.598522, 3.330049, 5.689293], [9.576805, 4.258349, 5.743419], [6.553998, 0.349568, 5.664775], [1.008091, 1.215559, 5.502937], [8.175669, 2.270446, 5.736663], [2.153316, -0.364507, 14.890509], [7.365104, 4.777949, 14.889989], [4.807679, -0.244271, 14.744138], [4.732905, 2.261111, 15.148895], [4.830827, 4.722333, 14.938982], [3.501762, 0.956738, 16.705128], [6.030239, -1.494906, 16.692901], [3.49848, 6.045745, 16.689995], [6.081189, 3.558163, 16.763757], [6.059887, 6.070311, 16.655865], [4.770698, 2.278551, 0.05869], [4.782438, 4.820348, 0.01996], [2.264806, -0.260052, 0.017465], [7.32377, 4.819669, 0.018224], [4.775036, -0.252974, 0.023574], [6.071782, 3.56239, 1.763991], [6.068678, 6.103258, 1.841837], [3.524498, 1.004799, 1.832587], [6.02291, -1.491924, 1.812206], [3.509927, 6.070843, 1.805689], [7.350441, 4.765563, 3.593365], [4.782068, -0.167185, 3.763953], [9.846967, 4.900079, 3.524142], [4.842149, 4.812159, 3.540947], [2.169782, -0.268649, 3.587947], [3.138787, -0.230815, 12.764776], [7.673577, 5.880813, 12.787616], [4.545403, 1.810901, 12.908085], [4.022994, 5.43485, 12.833888], [6.132941, 3.859511, 12.898206], [4.845267, 0.059027, 11.014662], [6.874853, -1.484341, 11.040256], [3.822312, 7.135056, 11.03352], [5.839848, 5.586265, 11.0468], [2.805159, 1.558842, 11.071108], [4.090428, 5.338901, 9.246637], [6.082688, 3.821394, 9.246248], [3.057517, -0.224449, 9.251782], [7.610608, 5.845971, 9.252112], [4.570274, 1.812482, 9.242358], [5.839834, 5.557389, 7.431848], [7.829868, 4.06964, 7.463035], [4.841074, 0.013355, 7.50645], [6.873025, -1.485998, 7.438801], [3.818247, 7.122308, 7.456075], [7.65803, 5.8589, 5.69138], [4.519532, 1.729309, 5.735495], [4.023233, 5.408784, 5.666574], [6.067495, 3.746823, 5.50476], [3.117453, -0.260676, 5.732672]]}, "relaxed_by_dft_angstrom": {"symbols": ["Cu", "Cu", "Cu", "Cu", "Cu", "Cu", "Cu", "Cu", "Cu", "Cu", "Cu", "Cu", "Cu", "Cu", "Cu", "Cu", "Cu", "Cu", "Cu", "Cu", "Cu", "Cu", "Cu", "Cu", "Cu", "Cu", "Cu", "Cu", "Cu", "Cu", "Cu", "Cu", "Cu", "Cu", "Cu", "Cu", "Cu", "Cu", "Cu", "Cu", "Cu", "Cu", "Cu", "Cu", "Cu", "Cu", "Cu", "Cu", "Cu", "Cu", "Cu", "Cu", "Cu", "S", "Cu", "Cu", "Cu", "Cu", "Cu", "Cu", "Cu", "Cu", "Cu", "Cu", "Cu", "Cu", "Cu", "Cu", "Cu", "Cu", "Cu", "Cu", "Cu", "Cu", "Cu", "Cu", "Cu", "Cu", "Cu", "Cu", "Cu", "Cu", "Cu", "Cu", "Cu", "Cu", "Cu", "Cu", "Cu", "Cu", "Cu", "Cu", "Cu", "Cu", "Cu", "Cu", "Cu", "Cu", "Cu", "Cu"], "cell": [[7.587539, -2.52918, 0.0], [2.52918, 7.587539, 0.0], [0.0, 0.0, 18.470154]], "positions": [[7.188113, 2.263261, 14.887881], [2.278622, 2.198452, 14.881069], [2.194027, 4.919134, 14.715747], [9.849001, 4.905622, 14.972051], [7.400086, -0.261454, 14.949786], [8.58244, 3.536183, 16.674919], [3.467823, 3.568982, 16.700849], [6.05568, 0.980103, 16.727577], [1.008433, 1.015335, 16.747559], [8.590537, 1.045155, 16.651541], [9.832073, 4.807501, 0.020055], [7.313001, -0.234008, 0.022901], [7.330476, 2.268888, 0.025818], [2.259742, 2.29936, 0.02416], [2.251394, 4.812256, 0.019325], [1.001194, 1.033915, 1.759113], [8.597309, 1.04515, 1.847465], [8.596153, 3.532052, 1.830459], [3.492554, 3.580134, 1.823173], [6.038856, 1.004693, 1.814893], [2.286656, 2.243337, 3.590493], [2.257217, 4.89182, 3.768139], [4.789938, 2.371751, 3.520056], [7.366757, -0.249622, 3.541116], [7.233348, 2.259846, 3.588743], [8.147622, 2.294489, 12.740785], [2.541541, 3.36583, 12.775808], [9.57682, 4.264337, 12.744233], [6.576818, 0.333891, 12.80813], [1.018053, 1.209983, 12.972066], [2.313296, 5.084695, 10.967079], [4.340786, 3.580992, 11.071437], [6.329225, 2.073764, 11.04396], [8.364254, 0.504049, 11.041418], [7.847124, 4.080374, 11.002348], [6.612249, 0.281237, 9.242794], [1.039601, 1.295206, 9.246625], [8.103534, 2.28743, 9.243751], [2.559532, 3.296292, 9.248112], [9.633487, 4.34049, 9.231539], [8.368736, 0.49879, 7.430207], [2.773013, 1.534715, 7.455469], [2.311094, 5.065219, 7.513755], [4.34033, 3.569483, 7.434281], [6.340598, 2.061483, 7.453522], [2.59442, 3.325734, 5.693928], [9.577585, 4.254714, 5.745231], [6.551595, 0.349061, 5.665483], [1.007868, 1.218244, 5.50424], [8.172443, 2.272997, 5.736634], [2.148108, -0.359503, 14.889625], [7.368451, 4.780411, 14.892464], [4.804249, -0.253517, 14.749416], [4.735477, 2.266358, 15.139107], [4.831774, 4.73311, 14.940362], [3.497673, 0.956576, 16.711921], [6.030055, -1.494691, 16.699105], [3.496007, 6.047884, 16.692964], [6.082938, 3.560953, 16.769224], [6.05956, 6.07322, 16.658778], [4.768564, 2.279377, 0.063791], [4.782912, 4.821877, 0.02009], [2.263457, -0.260668, 0.025082], [7.326214, 4.819389, 0.023701], [4.773147, -0.252052, 0.027627], [6.070835, 3.562656, 1.764109], [6.069166, 6.100908, 1.845658], [3.523298, 1.004906, 1.834659], [6.022498, -1.492627, 1.815616], [3.511766, 6.073824, 1.809636], [7.349743, 4.765738, 3.593991], [4.782749, -0.171992, 3.76096], [9.846785, 4.900786, 3.529533], [4.842157, 4.814884, 3.541247], [2.170454, -0.264947, 3.589089], [3.137154, -0.23147, 12.76214], [7.675322, 5.882083, 12.787001], [4.552417, 1.811429, 12.88736], [4.026622, 5.428607, 12.823817], [6.139784, 3.864845, 12.888915], [4.845307, 0.05604, 11.008064], [6.875258, -1.485856, 11.038065], [3.821143, 7.134918, 11.027648], [5.842088, 5.587927, 11.04188], [2.80369, 1.557625, 11.06728], [4.092166, 5.338255, 9.241835], [6.08224, 3.821255, 9.244569], [3.05514, -0.226929, 9.248983], [7.61212, 5.844049, 9.248555], [4.568341, 1.812345, 9.239439], [5.84204, 5.558278, 7.431736], [7.83006, 4.06786, 7.464841], [4.83985, 0.012382, 7.507144], [6.87296, -1.485383, 7.43579], [3.817484, 7.119511, 7.453189], [7.658964, 5.854657, 5.693747], [4.515844, 1.726795, 5.733982], [4.02245, 5.40311, 5.668582], [6.065496, 3.747006, 5.506238], [3.116761, -0.264006, 5.731649]]}}, {"cell": "Σ5(100) twist boundary with one S", "site": "interstitial, with like sites only 2.72 Å apart, 9 neighbours at 2.21–2.50 Å and the next at 3.22", "energy_from_the_grain_eV": -0.689, "k_mesh": [4, 4, 2], "energy_eV": -664022.3520924024, "stress_GPa": [[-0.119, 0.0243, 0.162], [0.0243, -0.281, 0.4508], [0.162, 0.4508, -1.334]], "total_site_moment_bohr_magnetons": 0.0, "start_made_by": "relaxation in the learned potential PET-OMat", "start_angstrom": {"symbols": ["Cu", "Cu", "Cu", "Cu", "Cu", "Cu", "Cu", "Cu", "Cu", "Cu", "Cu", "Cu", "Cu", "Cu", "Cu", "Cu", "Cu", "Cu", "Cu", "Cu", "Cu", "Cu", "Cu", "Cu", "Cu", "Cu", "Cu", "Cu", "Cu", "Cu", "Cu", "Cu", "Cu", "Cu", "Cu", "Cu", "Cu", "Cu", "Cu", "Cu", "Cu", "Cu", "Cu", "Cu", "Cu", "Cu", "Cu", "Cu", "Cu", "Cu", "Cu", "Cu", "Cu", "Cu", "Cu", "Cu", "Cu", "Cu", "Cu", "Cu", "Cu", "Cu", "Cu", "Cu", "Cu", "Cu", "Cu", "Cu", "Cu", "Cu", "Cu", "Cu", "Cu", "Cu", "Cu", "Cu", "Cu", "Cu", "Cu", "Cu", "Cu", "Cu", "Cu", "Cu", "Cu", "Cu", "Cu", "Cu", "Cu", "Cu", "Cu", "Cu", "Cu", "Cu", "Cu", "Cu", "Cu", "Cu", "Cu", "Cu", "S"], "cell": [[7.587539, -2.52918, 0.0], [2.52918, 7.587539, 0.0], [0.0, 0.0, 18.470154]], "positions": [[7.267621, 2.618129, 14.951849], [2.215868, 2.534374, 14.995884], [2.287702, 5.051349, 14.762639], [9.785293, 5.202943, 14.87552], [7.387898, 0.120303, 14.937461], [8.601155, 3.860139, 16.667933], [3.509321, 3.886225, 16.67124], [6.017737, 1.335823, 16.640258], [0.962519, 1.331447, 16.733749], [8.582698, 1.370562, 16.697699], [9.822207, 5.139264, -0.010857], [7.29013, 0.109881, -0.011604], [7.301167, 2.616419, -0.004791], [2.263987, 2.613275, -0.018097], [2.256669, 5.146402, -0.010327], [0.969967, 1.35939, 1.714366], [8.580198, 1.372819, 1.743778], [8.595381, 3.881847, 1.779017], [3.525336, 3.875156, 1.769341], [6.01253, 1.3651, 1.818501], [2.205295, 2.577958, 3.493827], [2.291677, 4.998147, 3.614279], [4.72915, 2.706613, 3.66873], [7.337648, 0.147486, 3.522444], [7.308031, 2.626352, 3.515075], [8.184083, 1.889108, 12.893706], [2.649677, 3.042947, 12.781309], [9.622137, 3.999005, 12.81943], [6.54462, -0.026241, 12.777069], [1.055866, 1.074483, 12.997185], [2.295501, 4.775563, 11.030856], [4.36831, 3.260056, 11.051785], [6.3852, 1.762197, 11.111046], [8.393598, 0.198297, 11.067888], [7.874886, 3.743058, 11.095895], [6.628465, -0.038621, 9.293934], [1.035784, 0.952094, 9.263374], [8.141936, 1.969652, 9.284705], [2.567288, 2.989512, 9.283353], [9.652941, 4.004679, 9.261214], [8.382842, 0.164574, 7.505377], [2.803734, 1.23892, 7.512984], [2.270997, 4.762531, 7.431184], [4.419412, 3.2006, 7.579827], [6.430083, 1.702425, 7.48313], [2.768733, 3.000432, 5.75276], [8.818012, 3.815146, 5.346306], [6.431917, -0.130765, 5.716584], [1.051397, 1.329695, 5.463694], [8.182232, 1.508607, 5.489063], [2.208844, 0.084807, 14.957905], [7.282257, 5.06454, 14.991308], [4.813701, -0.006864, 14.754124], [4.718749, 2.675579, 14.86244], [4.86251, 5.179492, 14.93643], [3.54456, 1.330193, 16.663611], [6.036284, -1.167883, 16.672072], [3.492454, 6.389741, 16.654038], [6.023407, 3.858342, 16.72457], [6.059597, 6.426248, 16.695556], [4.773706, 2.601143, -0.010691], [4.777936, 5.149121, -0.013655], [2.259802, 0.083364, -0.011127], [7.317109, 5.143635, -0.013012], [4.789685, 0.096766, -0.008772], [6.03186, 3.872188, 1.754302], [6.076748, 6.42749, 1.758067], [3.552389, 1.356625, 1.793438], [6.025776, -1.143713, 1.77665], [3.506384, 6.406748, 1.748861], [7.297217, 5.089242, 3.530251], [4.800681, 0.034723, 3.729684], [9.756241, 5.28664, 3.531538], [4.866392, 5.18089, 3.496589], [2.286815, 0.149937, 3.4583], [3.116913, -0.627336, 12.886382], [7.695613, 5.57452, 12.773207], [4.568137, 1.468921, 12.802511], [4.015924, 5.038363, 12.77743], [6.11392, 3.601923, 12.986008], [4.822963, -0.285507, 11.024114], [6.909056, -1.809407, 11.063089], [3.832899, 6.821744, 11.102231], [5.851125, 5.267972, 11.064156], [2.792726, 1.215695, 11.093367], [4.05604, 5.02995, 9.271428], [6.136193, 3.484638, 9.322975], [3.033107, -0.531736, 9.296932], [7.647855, 5.523071, 9.311345], [4.603534, 1.482579, 9.322662], [5.859447, 5.276428, 7.604756], [7.853182, 3.738088, 7.542114], [4.814843, -0.253576, 7.581911], [6.845901, -1.845217, 7.448473], [3.806352, 6.793916, 7.439164], [7.428745, 5.635488, 5.822051], [4.65495, 1.500473, 5.753321], [4.337509, 4.773719, 5.801424], [6.3123, 3.398616, 5.596229], [3.122604, -0.407831, 5.703386], [3.465549, 6.644638, 5.013007]]}, "relaxed_by_dft_angstrom": {"symbols": ["Cu", "Cu", "Cu", "Cu", "Cu", "Cu", "Cu", "Cu", "Cu", "Cu", "Cu", "Cu", "Cu", "Cu", "Cu", "Cu", "Cu", "Cu", "Cu", "Cu", "Cu", "Cu", "Cu", "Cu", "Cu", "Cu", "Cu", "Cu", "Cu", "Cu", "Cu", "Cu", "Cu", "Cu", "Cu", "Cu", "Cu", "Cu", "Cu", "Cu", "Cu", "Cu", "Cu", "Cu", "Cu", "Cu", "Cu", "Cu", "Cu", "Cu", "Cu", "Cu", "Cu", "Cu", "Cu", "Cu", "Cu", "Cu", "Cu", "Cu", "Cu", "Cu", "Cu", "Cu", "Cu", "Cu", "Cu", "Cu", "Cu", "Cu", "Cu", "Cu", "Cu", "Cu", "Cu", "Cu", "Cu", "Cu", "Cu", "Cu", "Cu", "Cu", "Cu", "Cu", "Cu", "Cu", "Cu", "Cu", "Cu", "Cu", "Cu", "Cu", "Cu", "Cu", "Cu", "Cu", "Cu", "Cu", "Cu", "Cu", "S"], "cell": [[7.587539, -2.52918, 0.0], [2.52918, 7.587539, 0.0], [0.0, 0.0, 18.470154]], "positions": [[7.272374, 2.619417, 14.954767], [2.219316, 2.532491, 14.998739], [2.289094, 5.054371, 14.760809], [9.790321, 5.195424, 14.878152], [7.392072, 0.118976, 14.933111], [8.601294, 3.857684, 16.670616], [3.512489, 3.887221, 16.66953], [6.020421, 1.336075, 16.633062], [0.961111, 1.331566, 16.735413], [8.585994, 1.368966, 16.696174], [9.821054, 5.139442, -0.011882], [7.290035, 0.113298, -0.015946], [7.299041, 2.61673, -0.011936], [2.266572, 2.613095, -0.023822], [2.259461, 5.145764, -0.012633], [0.971205, 1.36348, 1.71058], [8.577368, 1.372907, 1.734701], [8.592987, 3.882858, 1.773786], [3.525899, 3.8752, 1.765529], [6.016883, 1.368087, 1.816729], [2.205975, 2.584659, 3.49561], [2.266813, 5.010459, 3.587888], [4.73576, 2.700304, 3.665137], [7.346882, 0.155324, 3.528204], [7.310409, 2.639036, 3.515822], [8.179706, 1.891747, 12.892888], [2.647312, 3.046264, 12.7865], [9.620888, 4.001067, 12.817312], [6.541463, -0.027838, 12.778387], [1.05698, 1.06931, 12.999647], [2.294231, 4.773411, 11.032654], [4.364665, 3.265383, 11.052603], [6.381722, 1.758061, 11.110917], [8.393659, 0.195182, 11.072359], [7.875809, 3.742901, 11.097837], [6.6262, -0.040016, 9.296501], [1.033563, 0.949619, 9.26662], [8.136928, 1.964866, 9.290977], [2.564553, 2.98755, 9.28794], [9.650263, 4.004426, 9.267813], [8.37635, 0.161707, 7.506097], [2.797736, 1.234563, 7.517724], [2.268956, 4.756762, 7.448473], [4.412013, 3.199395, 7.592637], [6.422857, 1.70192, 7.492421], [2.739884, 2.989002, 5.763688], [8.863271, 3.823004, 5.380217], [6.41811, -0.124046, 5.717049], [1.031159, 1.313601, 5.475121], [8.161022, 1.523288, 5.500787], [2.210781, 0.083334, 14.961731], [7.286268, 5.065578, 14.994747], [4.812233, -0.002469, 14.752687], [4.72297, 2.67067, 14.863514], [4.865242, 5.179567, 14.934035], [3.543468, 1.326929, 16.662852], [6.039104, -1.1681, 16.668579], [3.494497, 6.391014, 16.653194], [6.022121, 3.860625, 16.722834], [6.060805, 6.424664, 16.697005], [4.773792, 2.599727, -0.018436], [4.777999, 5.151708, -0.014581], [2.260639, 0.084307, -0.011671], [7.319207, 5.143391, -0.017809], [4.793271, 0.097269, -0.015569], [6.032972, 3.872945, 1.746322], [6.080215, 6.428585, 1.753065], [3.557961, 1.360764, 1.784181], [6.027277, -1.139552, 1.77165], [3.50745, 6.411535, 1.743199], [7.298759, 5.095123, 3.531829], [4.812879, 0.046661, 3.72484], [9.752846, 5.292085, 3.523513], [4.864338, 5.171848, 3.487552], [2.305972, 0.161492, 3.447692], [3.113933, -0.620179, 12.88592], [7.691053, 5.574266, 12.776165], [4.567522, 1.472559, 12.798771], [4.016532, 5.039682, 12.779062], [6.115765, 3.594555, 12.984289], [4.820386, -0.28981, 11.023308], [6.905246, -1.807663, 11.064792], [3.829685, 6.822759, 11.108838], [5.850494, 5.268674, 11.065939], [2.793617, 1.218071, 11.093969], [4.055115, 5.034347, 9.27479], [6.135249, 3.485059, 9.326946], [3.02861, -0.534552, 9.298379], [7.644714, 5.519539, 9.312198], [4.600407, 1.48213, 9.328553], [5.855207, 5.273814, 7.600577], [7.850943, 3.733688, 7.549833], [4.810881, -0.252768, 7.590075], [6.843601, -1.843116, 7.456095], [3.79998, 6.789565, 7.431152], [7.437639, 5.628462, 5.827473], [4.64863, 1.515671, 5.759361], [4.326495, 4.746138, 5.803118], [6.324373, 3.397035, 5.603427], [3.137347, -0.405844, 5.710546], [3.508711, 6.61874, 4.953885]]}}], "run_times": ["r²SCAN equation of state in the DFT code (1 atoms): 16 s on 16 vCPUs (Intel Xeon).", "vibrations with the learned potential PET-OMat (108 atoms): 66 s on 16 vCPUs (Intel Xeon).", "search for sites, and vibrations, with the learned potential PET-OMat, 4 runs (88 to 108 atoms): 152 to 450 s each on 16 vCPUs (AMD EPYC, Intel Xeon).", "r²SCAN relaxation, 15 runs (88 to 108 atoms): 35 to 596 s each on 16 vCPUs (AMD EPYC, Intel Xeon).", "search for the boundary's structure with the learned potential PET-OMat, 3 runs (88 to 100 atoms): 44 to 54 s each on 16 vCPUs (Intel Xeon)."]}